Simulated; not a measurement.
{"series": "XPS shifts: single H atoms in oxygen vacancies in amorphous In–Ga oxide (In:Ga = 1:1)", "what_changes": "the site", "about": "These values are gathered from the members' own records, and the series may have further members that aren't given here. A pair of members is compared in the methods that have both. The methods disagree on it if two put it in opposite orders, each by more than any stated margin, and it's otherwise too close to tell if one is within that margin. Signs are counted likewise. A percentage is null where the mean size is within the margin. Agreement between methods doesn't show that they're right.", "quantities": [{"quantity": "the change from the perfect film in the mean initial-state shift of the O within 4 Å of the defect at charge −1 (with two electrons trapped on metals), in eV", "methods_and_checks": ["Plane-wave PAW DFT in VASP 6.6.1, with the potentials In_d, Ga_d_GW, Zn, O and H, at 450 eV, in a periodic amorphous cell of about 72 metal atoms, made self-consistent at the one k-point (¼, ¼, ¼). Each run begins with a rough one in PBEsol, which in a charged cell gives a BRMIX warning, as it starts from neutral atoms. Every run is a single point at a structure that r²SCAN relaxed in our DFT code, in a cell that a learned potential had quenched. A defect's structure is a minimum from a search about one site. It needn't be the lowest there, nor its charge the stable one. The cell has one defect for about 100 O, and a uniform background cancels any charge. Its O are matched to the perfect film's by the least movement, which also names any vacant site, and a distance from the defect is from the nearest of that site and its H. r²SCAN and LAK are meta-GGAs, and HSE06 is a screened hybrid. A shift is a core electron's binding energy, as XPS sees it, less its element's mean in the perfect cell. An initial-state shift has no hole, and is that of the depth of r²SCAN's 1s level, for the metals too. A shift with the hole comes from the cost in total energy of taking an electron from one atom's O 1s, In 3d, Ga 2p or Zn 2p shell and out of the cell, while the valence electrons relax, without spin, and the atoms and the other core electrons are held. That cost less the 1s level's depth is set against its mean over eight O, or two atoms of that metal, drawn at random from the perfect cell, and the difference is added to the initial-state shift. A defect's cell is aligned with the perfect one on the levels of the half of the atoms that lie furthest from the defect. The atoms described are any hydroxyl's O, the nearest metal to any H on metal and, where electrons are trapped, the nearby metal or pair of metals whose spheres gain most s electrons in r²SCAN. Beside an H, those must also match the metals that hold the electrons in our DFT code. If that leaves no O or no metal, the most changed one is added, which is that within 4 Å whose 1s level the defect moves most, up or down. In, Ga and Zn count as bonded to O within 2.65, 2.35 and 2.5 Å, and to H within 2.45, 2.2 and 2.25, and H to O within 1.3. An initial-state shift can have the wrong sign beside a defect: in our first 450 or so defects, r²SCAN's hole added 0.4 to 1.0 eV at a hydroxyl, and took 0.3 to 1.0 eV from a metal with trapped electrons, 0.2 ± 0.1 from a hydride's metal and 0.1 ± 0.2 from an O beside a vacancy. Beside a charged defect that was alone, with no free carriers, the shifts would be roughly 0.2 eV higher for each positive charge and lower for each negative one, which can be 100% of them, and that isn't added. The few drawn atoms leave the zero of the shifts with a hole unsure by about 0.04 eV, or 8% of a shift of 0.5 eV. In five defects' cells, a cutoff of 600 eV or four k-points moved r²SCAN's shifts by at most 0.01 eV, or 2% of their mean size. Between gases, such shifts were within about 5% of those of PySCF with all electrons, though each metal had only two or three gases. No larger cell was tried, and no second code has repeated a film. Against hydroxyls' measured O 1s shifts in eight crystalline hydroxides and oxyhydroxides, r²SCAN's were 14% (0.16 eV) off on average, mostly too small, which passes our bar of 25%. LAK's and HSE06's were 12% off. In amorphous InGaZnO₄, ZnGa₂O₄ and ZnAl₂O₄, seven separations of O 1s from a metal's line, less the same in that metal's own oxide, were 92% (0.23 eV) off in r²SCAN, which misses that bar, though the sources themselves scatter by 0.1 to 0.3 eV. The shifts of metal–metal bonds in GaSe and InSe had the right sign and were 33% too small, but are too few for a test. No shift at a vacancy or a hydride was checked."], "members": [{"member": "cell 1, site 124", "note": "Its form is of a sort that in HSE06 is almost never as stable as charge +1, except in Ga-rich films with no In.", "r²SCAN": -0.04}, {"member": "cell 1, site 140", "note": "Its form leaves a lasting rearrangement of the film. Its form is of a sort that in HSE06 is almost never as stable as charge +1, except in Ga-rich films with no In.", "r²SCAN": -0.08}, {"member": "cell 1, site 78", "note": "Its form is of a sort that in HSE06 is almost never as stable as charge +1, except in Ga-rich films with no In.", "r²SCAN": -0.05}, {"member": "cell 2, site 102", "note": "Its form lies over another that a wider search found at its site. Its form is of a sort that in HSE06 is almost never as stable as charge +1, except in Ga-rich films with no In.", "r²SCAN": -0.04}, {"member": "cell 2, site 102, from a later search", "note": "Its form is shallow in r²SCAN, and may ionise in a larger cell. Its form lies over another that a wider search found at its site. Its form is of a sort that in HSE06 is almost never as stable as charge +1, except in Ga-rich films with no In. Its form relaxes to another structure in HSE06.", "r²SCAN": -0.03}, {"member": "cell 2, site 133", "note": "Its form is shallow in r²SCAN, and may ionise in a larger cell. Its form is of a sort that in HSE06 is almost never as stable as charge +1, except in Ga-rich films with no In.", "r²SCAN": -0.02}, {"member": "cell 2, site 170", "note": "Its form lies over another that a wider search found at its site. Its form is of a sort that in HSE06 is almost never as stable as charge +1, except in Ga-rich films with no In.", "r²SCAN": -0.06}, {"member": "cell 2, site 170, from a later search", "note": "Its form is shallow in r²SCAN, and may ionise in a larger cell. Its form lies over another that a wider search found at its site. Its form is of a sort that in HSE06 is almost never as stable as charge +1, except in Ga-rich films with no In.", "r²SCAN": -0.11}, {"member": "cell 3, site 111", "note": "Its form lies over another that a wider search found at its site. Its form is of a sort that in HSE06 is almost never as stable as charge +1, except in Ga-rich films with no In.", "r²SCAN": -0.16}, {"member": "cell 3, site 111, from a later search", "note": "Its form is of a sort that in HSE06 is almost never as stable as charge +1, except in Ga-rich films with no In.", "r²SCAN": -0.18}, {"member": "cell 3, site 149", "note": "Its form leaves a lasting rearrangement of the film. Its form lies over another that a wider search found at its site. Its form is of a sort that in HSE06 is almost never as stable as charge +1, except in Ga-rich films with no In.", "r²SCAN": -0.14}, {"member": "cell 3, site 88", "note": "Its form is shallow in r²SCAN, and may ionise in a larger cell. Its form lies over another that a wider search found at its site. Its form is of a sort that in HSE06 is almost never as stable as charge +1, except in Ga-rich films with no In.", "r²SCAN": 0.04}, {"member": "cell 3, site 88, from a later search", "note": "Its form is shallow in r²SCAN, and may ionise in a larger cell. Its form is of a sort that in HSE06 is almost never as stable as charge +1, except in Ga-rich films with no In.", "r²SCAN": -0.08}, {"member": "cell 4, site 131", "note": "Its form lies over another that a wider search found at its site. Its form is of a sort that in HSE06 is almost never as stable as charge +1, except in Ga-rich films with no In.", "r²SCAN": -0.02}, {"member": "cell 4, site 131, from a later search", "note": "Its form is of a sort that in HSE06 is almost never as stable as charge +1, except in Ga-rich films with no In.", "r²SCAN": -0.12}, {"member": "cell 4, site 163", "note": "Its form is shallow in r²SCAN, and may ionise in a larger cell. Its form lies over another that a wider search found at its site. Its form is of a sort that in HSE06 is almost never as stable as charge +1, except in Ga-rich films with no In.", "r²SCAN": -0.12}, {"member": "cell 4, site 163, from a later search", "note": "Its form is of a sort that in HSE06 is almost never as stable as charge +1, except in Ga-rich films with no In.", "r²SCAN": -0.09}, {"member": "cell 4, site 91", "note": "Its form is shallow in r²SCAN, and may ionise in a larger cell. Its form is of a sort that in HSE06 is almost never as stable as charge +1, except in Ga-rich films with no In.", "r²SCAN": -0.1}, {"member": "cell 5, site 122", "note": "Its form is shallow in r²SCAN, and may ionise in a larger cell. Its form is of a sort that in HSE06 is almost never as stable as charge +1, except in Ga-rich films with no In.", "r²SCAN": -0.14}, {"member": "cell 5, site 125", "note": "Its form is shallow in r²SCAN, and may ionise in a larger cell. Its form lies over another that a wider search found at its site. Its form is of a sort that in HSE06 is almost never as stable as charge +1, except in Ga-rich films with no In.", "r²SCAN": -0.07}, {"member": "cell 5, site 135", "note": "Its form is shallow in r²SCAN, and may ionise in a larger cell. Its form leaves a lasting rearrangement of the film. Its form lies over another that a wider search found at its site. Its form is of a sort that in HSE06 is almost never as stable as charge +1, except in Ga-rich films with no In.", "r²SCAN": 0.21}, {"member": "cell 6, site 109", "note": "Its form leaves a lasting rearrangement of the film. Its form is of a sort that in HSE06 is almost never as stable as charge +1, except in Ga-rich films with no In.", "r²SCAN": 0.12}, {"member": "cell 6, site 76", "note": "Its form lies over another that a wider search found at its site. Its form is of a sort that in HSE06 is almost never as stable as charge +1, except in Ga-rich films with no In.", "r²SCAN": 0.0}, {"member": "cell 6, site 79", "note": "Its form is of a sort that in HSE06 is almost never as stable as charge +1, except in Ga-rich films with no In.", "r²SCAN": -0.07}, {"member": "cell 7, site 116", "note": "Its form leaves a lasting rearrangement of the film. Its form is of a sort that in HSE06 is almost never as stable as charge +1, except in Ga-rich films with no In.", "r²SCAN": -0.07}, {"member": "cell 7, site 74", "note": "Its form is shallow in r²SCAN, and may ionise in a larger cell. Its form lies over another that a wider search found at its site. Its form is of a sort that in HSE06 is almost never as stable as charge +1, except in Ga-rich films with no In.", "r²SCAN": -0.18}, {"member": "cell 7, site 74, from a later search", "note": "Its form lies over another that a wider search found at its site. Its form is of a sort that in HSE06 is almost never as stable as charge +1, except in Ga-rich films with no In.", "r²SCAN": -0.01}, {"member": "cell 7, site 87", "note": "Its form is shallow in r²SCAN, and may ionise in a larger cell. Its form leaves a lasting rearrangement of the film. Its form lies over another that a wider search found at its site. Its form is of a sort that in HSE06 is almost never as stable as charge +1, except in Ga-rich films with no In.", "r²SCAN": 0.14}, {"member": "cell 7, site 87, from a later search", "note": "Its form lies over another that a wider search found at its site. Its form is of a sort that in HSE06 is almost never as stable as charge +1, except in Ga-rich films with no In. Its form relaxes to another structure in HSE06.", "r²SCAN": -0.21}, {"member": "cell 8, site 135", "note": "Its form lies over another that a wider search found at its site. Its form is of a sort that in HSE06 is almost never as stable as charge +1, except in Ga-rich films with no In.", "r²SCAN": -0.08}, {"member": "cell 8, site 169", "note": "Its form lies over another that a wider search found at its site. Its form is of a sort that in HSE06 is almost never as stable as charge +1, except in Ga-rich films with no In.", "r²SCAN": -0.02}, {"member": "cell 8, site 73", "note": "Its form is shallow in r²SCAN, and may ionise in a larger cell. Its form lies over another that a wider search found at its site. Its form is of a sort that in HSE06 is almost never as stable as charge +1, except in Ga-rich films with no In.", "r²SCAN": -0.1}, {"member": "cell 8, site 73, from a later search", "note": "Its form is shallow in r²SCAN, and may ionise in a larger cell. Its form is of a sort that in HSE06 is almost never as stable as charge +1, except in Ga-rich films with no In.", "r²SCAN": -0.12}]}, {"quantity": "the change from the perfect film in the number of the cell's O with an initial-state shift of over +0.8 eV at charge −1 (with two electrons trapped on metals)", "methods_and_checks": ["Plane-wave PAW DFT in VASP 6.6.1, with the potentials In_d, Ga_d_GW, Zn, O and H, at 450 eV, in a periodic amorphous cell of about 72 metal atoms, made self-consistent at the one k-point (¼, ¼, ¼). Each run begins with a rough one in PBEsol, which in a charged cell gives a BRMIX warning, as it starts from neutral atoms. Every run is a single point at a structure that r²SCAN relaxed in our DFT code, in a cell that a learned potential had quenched. A defect's structure is a minimum from a search about one site. It needn't be the lowest there, nor its charge the stable one. The cell has one defect for about 100 O, and a uniform background cancels any charge. Its O are matched to the perfect film's by the least movement, which also names any vacant site, and a distance from the defect is from the nearest of that site and its H. r²SCAN and LAK are meta-GGAs, and HSE06 is a screened hybrid. A shift is a core electron's binding energy, as XPS sees it, less its element's mean in the perfect cell. An initial-state shift has no hole, and is that of the depth of r²SCAN's 1s level, for the metals too. A shift with the hole comes from the cost in total energy of taking an electron from one atom's O 1s, In 3d, Ga 2p or Zn 2p shell and out of the cell, while the valence electrons relax, without spin, and the atoms and the other core electrons are held. That cost less the 1s level's depth is set against its mean over eight O, or two atoms of that metal, drawn at random from the perfect cell, and the difference is added to the initial-state shift. A defect's cell is aligned with the perfect one on the levels of the half of the atoms that lie furthest from the defect. The atoms described are any hydroxyl's O, the nearest metal to any H on metal and, where electrons are trapped, the nearby metal or pair of metals whose spheres gain most s electrons in r²SCAN. Beside an H, those must also match the metals that hold the electrons in our DFT code. If that leaves no O or no metal, the most changed one is added, which is that within 4 Å whose 1s level the defect moves most, up or down. In, Ga and Zn count as bonded to O within 2.65, 2.35 and 2.5 Å, and to H within 2.45, 2.2 and 2.25, and H to O within 1.3. An initial-state shift can have the wrong sign beside a defect: in our first 450 or so defects, r²SCAN's hole added 0.4 to 1.0 eV at a hydroxyl, and took 0.3 to 1.0 eV from a metal with trapped electrons, 0.2 ± 0.1 from a hydride's metal and 0.1 ± 0.2 from an O beside a vacancy. Beside a charged defect that was alone, with no free carriers, the shifts would be roughly 0.2 eV higher for each positive charge and lower for each negative one, which can be 100% of them, and that isn't added. The few drawn atoms leave the zero of the shifts with a hole unsure by about 0.04 eV, or 8% of a shift of 0.5 eV. In five defects' cells, a cutoff of 600 eV or four k-points moved r²SCAN's shifts by at most 0.01 eV, or 2% of their mean size. Between gases, such shifts were within about 5% of those of PySCF with all electrons, though each metal had only two or three gases. No larger cell was tried, and no second code has repeated a film. Against hydroxyls' measured O 1s shifts in eight crystalline hydroxides and oxyhydroxides, r²SCAN's were 14% (0.16 eV) off on average, mostly too small, which passes our bar of 25%. LAK's and HSE06's were 12% off. In amorphous InGaZnO₄, ZnGa₂O₄ and ZnAl₂O₄, seven separations of O 1s from a metal's line, less the same in that metal's own oxide, were 92% (0.23 eV) off in r²SCAN, which misses that bar, though the sources themselves scatter by 0.1 to 0.3 eV. The shifts of metal–metal bonds in GaSe and InSe had the right sign and were 33% too small, but are too few for a test. No shift at a vacancy or a hydride was checked."], "members": [{"member": "cell 1, site 124", "note": "Its form is of a sort that in HSE06 is almost never as stable as charge +1, except in Ga-rich films with no In.", "r²SCAN": 1.0}, {"member": "cell 1, site 140", "note": "Its form leaves a lasting rearrangement of the film. Its form is of a sort that in HSE06 is almost never as stable as charge +1, except in Ga-rich films with no In.", "r²SCAN": 0.0}, {"member": "cell 1, site 78", "note": "Its form is of a sort that in HSE06 is almost never as stable as charge +1, except in Ga-rich films with no In.", "r²SCAN": -1.0}, {"member": "cell 2, site 102", "note": "Its form lies over another that a wider search found at its site. Its form is of a sort that in HSE06 is almost never as stable as charge +1, except in Ga-rich films with no In.", "r²SCAN": 0.0}, {"member": "cell 2, site 102, from a later search", "note": "Its form is shallow in r²SCAN, and may ionise in a larger cell. Its form lies over another that a wider search found at its site. Its form is of a sort that in HSE06 is almost never as stable as charge +1, except in Ga-rich films with no In. Its form relaxes to another structure in HSE06.", "r²SCAN": 0.0}, {"member": "cell 2, site 133", "note": "Its form is shallow in r²SCAN, and may ionise in a larger cell. Its form is of a sort that in HSE06 is almost never as stable as charge +1, except in Ga-rich films with no In.", "r²SCAN": 0.0}, {"member": "cell 2, site 170", "note": "Its form lies over another that a wider search found at its site. Its form is of a sort that in HSE06 is almost never as stable as charge +1, except in Ga-rich films with no In.", "r²SCAN": 0.0}, {"member": "cell 2, site 170, from a later search", "note": "Its form is shallow in r²SCAN, and may ionise in a larger cell. Its form lies over another that a wider search found at its site. Its form is of a sort that in HSE06 is almost never as stable as charge +1, except in Ga-rich films with no In.", "r²SCAN": -1.0}, {"member": "cell 3, site 111", "note": "Its form lies over another that a wider search found at its site. Its form is of a sort that in HSE06 is almost never as stable as charge +1, except in Ga-rich films with no In.", "r²SCAN": -1.0}, {"member": "cell 3, site 111, from a later search", "note": "Its form is of a sort that in HSE06 is almost never as stable as charge +1, except in Ga-rich films with no In.", "r²SCAN": -1.0}, {"member": "cell 3, site 149", "note": "Its form leaves a lasting rearrangement of the film. Its form lies over another that a wider search found at its site. Its form is of a sort that in HSE06 is almost never as stable as charge +1, except in Ga-rich films with no In.", "r²SCAN": -1.0}, {"member": "cell 3, site 88", "note": "Its form is shallow in r²SCAN, and may ionise in a larger cell. Its form lies over another that a wider search found at its site. Its form is of a sort that in HSE06 is almost never as stable as charge +1, except in Ga-rich films with no In.", "r²SCAN": 1.0}, {"member": "cell 3, site 88, from a later search", "note": "Its form is shallow in r²SCAN, and may ionise in a larger cell. Its form is of a sort that in HSE06 is almost never as stable as charge +1, except in Ga-rich films with no In.", "r²SCAN": -1.0}, {"member": "cell 4, site 131", "note": "Its form lies over another that a wider search found at its site. Its form is of a sort that in HSE06 is almost never as stable as charge +1, except in Ga-rich films with no In.", "r²SCAN": 1.0}, {"member": "cell 4, site 131, from a later search", "note": "Its form is of a sort that in HSE06 is almost never as stable as charge +1, except in Ga-rich films with no In.", "r²SCAN": 0.0}, {"member": "cell 4, site 163", "note": "Its form is shallow in r²SCAN, and may ionise in a larger cell. Its form lies over another that a wider search found at its site. Its form is of a sort that in HSE06 is almost never as stable as charge +1, except in Ga-rich films with no In.", "r²SCAN": 0.0}, {"member": "cell 4, site 163, from a later search", "note": "Its form is of a sort that in HSE06 is almost never as stable as charge +1, except in Ga-rich films with no In.", "r²SCAN": 1.0}, {"member": "cell 4, site 91", "note": "Its form is shallow in r²SCAN, and may ionise in a larger cell. Its form is of a sort that in HSE06 is almost never as stable as charge +1, except in Ga-rich films with no In.", "r²SCAN": 0.0}, {"member": "cell 5, site 122", "note": "Its form is shallow in r²SCAN, and may ionise in a larger cell. Its form is of a sort that in HSE06 is almost never as stable as charge +1, except in Ga-rich films with no In.", "r²SCAN": 1.0}, {"member": "cell 5, site 125", "note": "Its form is shallow in r²SCAN, and may ionise in a larger cell. Its form lies over another that a wider search found at its site. Its form is of a sort that in HSE06 is almost never as stable as charge +1, except in Ga-rich films with no In.", "r²SCAN": 0.0}, {"member": "cell 5, site 135", "note": "Its form is shallow in r²SCAN, and may ionise in a larger cell. Its form leaves a lasting rearrangement of the film. Its form lies over another that a wider search found at its site. Its form is of a sort that in HSE06 is almost never as stable as charge +1, except in Ga-rich films with no In.", "r²SCAN": -1.0}, {"member": "cell 6, site 109", "note": "Its form leaves a lasting rearrangement of the film. Its form is of a sort that in HSE06 is almost never as stable as charge +1, except in Ga-rich films with no In.", "r²SCAN": 1.0}, {"member": "cell 6, site 76", "note": "Its form lies over another that a wider search found at its site. Its form is of a sort that in HSE06 is almost never as stable as charge +1, except in Ga-rich films with no In.", "r²SCAN": 0.0}, {"member": "cell 6, site 79", "note": "Its form is of a sort that in HSE06 is almost never as stable as charge +1, except in Ga-rich films with no In.", "r²SCAN": -1.0}, {"member": "cell 7, site 116", "note": "Its form leaves a lasting rearrangement of the film. Its form is of a sort that in HSE06 is almost never as stable as charge +1, except in Ga-rich films with no In.", "r²SCAN": 1.0}, {"member": "cell 7, site 74", "note": "Its form is shallow in r²SCAN, and may ionise in a larger cell. Its form lies over another that a wider search found at its site. Its form is of a sort that in HSE06 is almost never as stable as charge +1, except in Ga-rich films with no In.", "r²SCAN": -1.0}, {"member": "cell 7, site 74, from a later search", "note": "Its form lies over another that a wider search found at its site. Its form is of a sort that in HSE06 is almost never as stable as charge +1, except in Ga-rich films with no In.", "r²SCAN": 0.0}, {"member": "cell 7, site 87", "note": "Its form is shallow in r²SCAN, and may ionise in a larger cell. Its form leaves a lasting rearrangement of the film. Its form lies over another that a wider search found at its site. Its form is of a sort that in HSE06 is almost never as stable as charge +1, except in Ga-rich films with no In.", "r²SCAN": -1.0}, {"member": "cell 7, site 87, from a later search", "note": "Its form lies over another that a wider search found at its site. Its form is of a sort that in HSE06 is almost never as stable as charge +1, except in Ga-rich films with no In. Its form relaxes to another structure in HSE06.", "r²SCAN": -1.0}, {"member": "cell 8, site 135", "note": "Its form lies over another that a wider search found at its site. Its form is of a sort that in HSE06 is almost never as stable as charge +1, except in Ga-rich films with no In.", "r²SCAN": -1.0}, {"member": "cell 8, site 169", "note": "Its form lies over another that a wider search found at its site. Its form is of a sort that in HSE06 is almost never as stable as charge +1, except in Ga-rich films with no In.", "r²SCAN": -2.0}, {"member": "cell 8, site 73", "note": "Its form is shallow in r²SCAN, and may ionise in a larger cell. Its form lies over another that a wider search found at its site. Its form is of a sort that in HSE06 is almost never as stable as charge +1, except in Ga-rich films with no In.", "r²SCAN": -1.0}, {"member": "cell 8, site 73, from a later search", "note": "Its form is shallow in r²SCAN, and may ionise in a larger cell. Its form is of a sort that in HSE06 is almost never as stable as charge +1, except in Ga-rich films with no In.", "r²SCAN": 0.0}]}, {"quantity": "the change from the perfect film in the mean initial-state shift of the O within 4 Å of the defect at charge +1, in eV", "methods_and_checks": ["Plane-wave PAW DFT in VASP 6.6.1, with the potentials In_d, Ga_d_GW, Zn, O and H, at 450 eV, in a periodic amorphous cell of about 72 metal atoms, made self-consistent at the one k-point (¼, ¼, ¼). Each run begins with a rough one in PBEsol, which in a charged cell gives a BRMIX warning, as it starts from neutral atoms. Every run is a single point at a structure that r²SCAN relaxed in our DFT code, in a cell that a learned potential had quenched. A defect's structure is a minimum from a search about one site. It needn't be the lowest there, nor its charge the stable one. The cell has one defect for about 100 O, and a uniform background cancels any charge. Its O are matched to the perfect film's by the least movement, which also names any vacant site, and a distance from the defect is from the nearest of that site and its H. r²SCAN and LAK are meta-GGAs, and HSE06 is a screened hybrid. A shift is a core electron's binding energy, as XPS sees it, less its element's mean in the perfect cell. An initial-state shift has no hole, and is that of the depth of r²SCAN's 1s level, for the metals too. A shift with the hole comes from the cost in total energy of taking an electron from one atom's O 1s, In 3d, Ga 2p or Zn 2p shell and out of the cell, while the valence electrons relax, without spin, and the atoms and the other core electrons are held. That cost less the 1s level's depth is set against its mean over eight O, or two atoms of that metal, drawn at random from the perfect cell, and the difference is added to the initial-state shift. A defect's cell is aligned with the perfect one on the levels of the half of the atoms that lie furthest from the defect. The atoms described are any hydroxyl's O, the nearest metal to any H on metal and, where electrons are trapped, the nearby metal or pair of metals whose spheres gain most s electrons in r²SCAN. Beside an H, those must also match the metals that hold the electrons in our DFT code. If that leaves no O or no metal, the most changed one is added, which is that within 4 Å whose 1s level the defect moves most, up or down. In, Ga and Zn count as bonded to O within 2.65, 2.35 and 2.5 Å, and to H within 2.45, 2.2 and 2.25, and H to O within 1.3. An initial-state shift can have the wrong sign beside a defect: in our first 450 or so defects, r²SCAN's hole added 0.4 to 1.0 eV at a hydroxyl, and took 0.3 to 1.0 eV from a metal with trapped electrons, 0.2 ± 0.1 from a hydride's metal and 0.1 ± 0.2 from an O beside a vacancy. Beside a charged defect that was alone, with no free carriers, the shifts would be roughly 0.2 eV higher for each positive charge and lower for each negative one, which can be 100% of them, and that isn't added. The few drawn atoms leave the zero of the shifts with a hole unsure by about 0.04 eV, or 8% of a shift of 0.5 eV. In five defects' cells, a cutoff of 600 eV or four k-points moved r²SCAN's shifts by at most 0.01 eV, or 2% of their mean size. Between gases, such shifts were within about 5% of those of PySCF with all electrons, though each metal had only two or three gases. No larger cell was tried, and no second code has repeated a film. Against hydroxyls' measured O 1s shifts in eight crystalline hydroxides and oxyhydroxides, r²SCAN's were 14% (0.16 eV) off on average, mostly too small, which passes our bar of 25%. LAK's and HSE06's were 12% off. In amorphous InGaZnO₄, ZnGa₂O₄ and ZnAl₂O₄, seven separations of O 1s from a metal's line, less the same in that metal's own oxide, were 92% (0.23 eV) off in r²SCAN, which misses that bar, though the sources themselves scatter by 0.1 to 0.3 eV. The shifts of metal–metal bonds in GaSe and InSe had the right sign and were 33% too small, but are too few for a test. No shift at a vacancy or a hydride was checked."], "members": [{"member": "cell 1, site 124", "r²SCAN": 0.01}, {"member": "cell 1, site 140", "r²SCAN": 0.01}, {"member": "cell 1, site 78", "r²SCAN": 0.2}, {"member": "cell 2, site 102", "r²SCAN": 0.16}, {"member": "cell 2, site 133", "r²SCAN": -0.03}, {"member": "cell 2, site 170", "r²SCAN": 0.11}, {"member": "cell 3, site 111", "note": "Its form leaves a lasting rearrangement of the film.", "r²SCAN": 0.03}, {"member": "cell 3, site 149", "r²SCAN": 0.12}, {"member": "cell 3, site 88", "r²SCAN": 0.08}, {"member": "cell 4, site 131", "note": "Its form leaves a lasting rearrangement of the film.", "r²SCAN": -0.02}, {"member": "cell 4, site 163", "r²SCAN": 0.21}, {"member": "cell 4, site 91", "r²SCAN": -0.01}, {"member": "cell 5, site 122", "note": "Its form relaxes to another structure in HSE06.", "r²SCAN": 0.28}, {"member": "cell 5, site 125", "r²SCAN": 0.23}, {"member": "cell 5, site 135", "note": "Its form leaves a lasting rearrangement of the film.", "r²SCAN": 0.1}, {"member": "cell 6, site 109", "note": "Its form lies over another that a wider search found at its site.", "r²SCAN": -0.06}, {"member": "cell 6, site 76", "r²SCAN": 0.23}, {"member": "cell 6, site 79", "r²SCAN": 0.14}, {"member": "cell 7, site 116", "r²SCAN": 0.09}, {"member": "cell 7, site 74", "r²SCAN": 0.18}, {"member": "cell 7, site 87", "note": "Its form leaves a lasting rearrangement of the film.", "r²SCAN": 0.12}, {"member": "cell 8, site 135", "r²SCAN": 0.24}, {"member": "cell 8, site 169", "r²SCAN": 0.11}, {"member": "cell 8, site 73", "r²SCAN": 0.13}]}, {"quantity": "the change from the perfect film in the number of the cell's O with an initial-state shift of over +0.8 eV at charge +1", "methods_and_checks": ["Plane-wave PAW DFT in VASP 6.6.1, with the potentials In_d, Ga_d_GW, Zn, O and H, at 450 eV, in a periodic amorphous cell of about 72 metal atoms, made self-consistent at the one k-point (¼, ¼, ¼). Each run begins with a rough one in PBEsol, which in a charged cell gives a BRMIX warning, as it starts from neutral atoms. Every run is a single point at a structure that r²SCAN relaxed in our DFT code, in a cell that a learned potential had quenched. A defect's structure is a minimum from a search about one site. It needn't be the lowest there, nor its charge the stable one. The cell has one defect for about 100 O, and a uniform background cancels any charge. Its O are matched to the perfect film's by the least movement, which also names any vacant site, and a distance from the defect is from the nearest of that site and its H. r²SCAN and LAK are meta-GGAs, and HSE06 is a screened hybrid. A shift is a core electron's binding energy, as XPS sees it, less its element's mean in the perfect cell. An initial-state shift has no hole, and is that of the depth of r²SCAN's 1s level, for the metals too. A shift with the hole comes from the cost in total energy of taking an electron from one atom's O 1s, In 3d, Ga 2p or Zn 2p shell and out of the cell, while the valence electrons relax, without spin, and the atoms and the other core electrons are held. That cost less the 1s level's depth is set against its mean over eight O, or two atoms of that metal, drawn at random from the perfect cell, and the difference is added to the initial-state shift. A defect's cell is aligned with the perfect one on the levels of the half of the atoms that lie furthest from the defect. The atoms described are any hydroxyl's O, the nearest metal to any H on metal and, where electrons are trapped, the nearby metal or pair of metals whose spheres gain most s electrons in r²SCAN. Beside an H, those must also match the metals that hold the electrons in our DFT code. If that leaves no O or no metal, the most changed one is added, which is that within 4 Å whose 1s level the defect moves most, up or down. In, Ga and Zn count as bonded to O within 2.65, 2.35 and 2.5 Å, and to H within 2.45, 2.2 and 2.25, and H to O within 1.3. An initial-state shift can have the wrong sign beside a defect: in our first 450 or so defects, r²SCAN's hole added 0.4 to 1.0 eV at a hydroxyl, and took 0.3 to 1.0 eV from a metal with trapped electrons, 0.2 ± 0.1 from a hydride's metal and 0.1 ± 0.2 from an O beside a vacancy. Beside a charged defect that was alone, with no free carriers, the shifts would be roughly 0.2 eV higher for each positive charge and lower for each negative one, which can be 100% of them, and that isn't added. The few drawn atoms leave the zero of the shifts with a hole unsure by about 0.04 eV, or 8% of a shift of 0.5 eV. In five defects' cells, a cutoff of 600 eV or four k-points moved r²SCAN's shifts by at most 0.01 eV, or 2% of their mean size. Between gases, such shifts were within about 5% of those of PySCF with all electrons, though each metal had only two or three gases. No larger cell was tried, and no second code has repeated a film. Against hydroxyls' measured O 1s shifts in eight crystalline hydroxides and oxyhydroxides, r²SCAN's were 14% (0.16 eV) off on average, mostly too small, which passes our bar of 25%. LAK's and HSE06's were 12% off. In amorphous InGaZnO₄, ZnGa₂O₄ and ZnAl₂O₄, seven separations of O 1s from a metal's line, less the same in that metal's own oxide, were 92% (0.23 eV) off in r²SCAN, which misses that bar, though the sources themselves scatter by 0.1 to 0.3 eV. The shifts of metal–metal bonds in GaSe and InSe had the right sign and were 33% too small, but are too few for a test. No shift at a vacancy or a hydride was checked."], "members": [{"member": "cell 1, site 124", "r²SCAN": 0.0}, {"member": "cell 1, site 140", "r²SCAN": 1.0}, {"member": "cell 1, site 78", "r²SCAN": 2.0}, {"member": "cell 2, site 102", "r²SCAN": 0.0}, {"member": "cell 2, site 133", "r²SCAN": 0.0}, {"member": "cell 2, site 170", "r²SCAN": 1.0}, {"member": "cell 3, site 111", "note": "Its form leaves a lasting rearrangement of the film.", "r²SCAN": -1.0}, {"member": "cell 3, site 149", "r²SCAN": 1.0}, {"member": "cell 3, site 88", "r²SCAN": -1.0}, {"member": "cell 4, site 131", "note": "Its form leaves a lasting rearrangement of the film.", "r²SCAN": 1.0}, {"member": "cell 4, site 163", "r²SCAN": 2.0}, {"member": "cell 4, site 91", "r²SCAN": 1.0}, {"member": "cell 5, site 122", "note": "Its form relaxes to another structure in HSE06.", "r²SCAN": 2.0}, {"member": "cell 5, site 125", "r²SCAN": 0.0}, {"member": "cell 5, site 135", "note": "Its form leaves a lasting rearrangement of the film.", "r²SCAN": 0.0}, {"member": "cell 6, site 109", "note": "Its form lies over another that a wider search found at its site.", "r²SCAN": 0.0}, {"member": "cell 6, site 76", "r²SCAN": 2.0}, {"member": "cell 6, site 79", "r²SCAN": 0.0}, {"member": "cell 7, site 116", "r²SCAN": 0.0}, {"member": "cell 7, site 74", "r²SCAN": 2.0}, {"member": "cell 7, site 87", "note": "Its form leaves a lasting rearrangement of the film.", "r²SCAN": 3.0}, {"member": "cell 8, site 135", "r²SCAN": 0.0}, {"member": "cell 8, site 169", "r²SCAN": 1.0}, {"member": "cell 8, site 73", "r²SCAN": 1.0}]}, {"quantity": "the Ga 2p shift of the nearest metal to an H on metal at charge −1 (with two electrons trapped on metals), with the hole, in eV", "methods_and_checks": ["Plane-wave PAW DFT in VASP 6.6.1, with the potentials In_d, Ga_d_GW, Zn, O and H, at 450 eV, in a periodic amorphous cell of about 72 metal atoms, made self-consistent at the one k-point (¼, ¼, ¼). Each run begins with a rough one in PBEsol, which in a charged cell gives a BRMIX warning, as it starts from neutral atoms. Every run is a single point at a structure that r²SCAN relaxed in our DFT code, in a cell that a learned potential had quenched. A defect's structure is a minimum from a search about one site. It needn't be the lowest there, nor its charge the stable one. The cell has one defect for about 100 O, and a uniform background cancels any charge. Its O are matched to the perfect film's by the least movement, which also names any vacant site, and a distance from the defect is from the nearest of that site and its H. r²SCAN and LAK are meta-GGAs, and HSE06 is a screened hybrid. A shift is a core electron's binding energy, as XPS sees it, less its element's mean in the perfect cell. An initial-state shift has no hole, and is that of the depth of r²SCAN's 1s level, for the metals too. A shift with the hole comes from the cost in total energy of taking an electron from one atom's O 1s, In 3d, Ga 2p or Zn 2p shell and out of the cell, while the valence electrons relax, without spin, and the atoms and the other core electrons are held. That cost less the 1s level's depth is set against its mean over eight O, or two atoms of that metal, drawn at random from the perfect cell, and the difference is added to the initial-state shift. A defect's cell is aligned with the perfect one on the levels of the half of the atoms that lie furthest from the defect. The atoms described are any hydroxyl's O, the nearest metal to any H on metal and, where electrons are trapped, the nearby metal or pair of metals whose spheres gain most s electrons in r²SCAN. Beside an H, those must also match the metals that hold the electrons in our DFT code. If that leaves no O or no metal, the most changed one is added, which is that within 4 Å whose 1s level the defect moves most, up or down. In, Ga and Zn count as bonded to O within 2.65, 2.35 and 2.5 Å, and to H within 2.45, 2.2 and 2.25, and H to O within 1.3. An initial-state shift can have the wrong sign beside a defect: in our first 450 or so defects, r²SCAN's hole added 0.4 to 1.0 eV at a hydroxyl, and took 0.3 to 1.0 eV from a metal with trapped electrons, 0.2 ± 0.1 from a hydride's metal and 0.1 ± 0.2 from an O beside a vacancy. Beside a charged defect that was alone, with no free carriers, the shifts would be roughly 0.2 eV higher for each positive charge and lower for each negative one, which can be 100% of them, and that isn't added. The few drawn atoms leave the zero of the shifts with a hole unsure by about 0.04 eV, or 8% of a shift of 0.5 eV. In five defects' cells, a cutoff of 600 eV or four k-points moved r²SCAN's shifts by at most 0.01 eV, or 2% of their mean size. Between gases, such shifts were within about 5% of those of PySCF with all electrons, though each metal had only two or three gases. No larger cell was tried, and no second code has repeated a film. Against hydroxyls' measured O 1s shifts in eight crystalline hydroxides and oxyhydroxides, r²SCAN's were 14% (0.16 eV) off on average, mostly too small, which passes our bar of 25%. LAK's and HSE06's were 12% off. In amorphous InGaZnO₄, ZnGa₂O₄ and ZnAl₂O₄, seven separations of O 1s from a metal's line, less the same in that metal's own oxide, were 92% (0.23 eV) off in r²SCAN, which misses that bar, though the sources themselves scatter by 0.1 to 0.3 eV. The shifts of metal–metal bonds in GaSe and InSe had the right sign and were 33% too small, but are too few for a test. No shift at a vacancy or a hydride was checked."], "members": [{"member": "cell 1, site 124, Ga 36 (4 O and 1 H)", "note": "Its form is of a sort that in HSE06 is almost never as stable as charge +1, except in Ga-rich films with no In.", "r²SCAN": 0.1, "LAK": 0.14, "HSE06": 0.11}, {"member": "cell 1, site 140, Ga 47 (3 O and 1 H)", "note": "Its form leaves a lasting rearrangement of the film. Its form is of a sort that in HSE06 is almost never as stable as charge +1, except in Ga-rich films with no In.", "r²SCAN": -0.4, "LAK": -0.41, "HSE06": -0.44}, {"member": "cell 2, site 102, Ga 38 (4 O and 1 H)", "note": "Its form lies over another that a wider search found at its site. Its form is of a sort that in HSE06 is almost never as stable as charge +1, except in Ga-rich films with no In.", "r²SCAN": -0.16, "LAK": -0.16, "HSE06": -0.17}, {"member": "cell 2, site 133, Ga 50 (3 O and 1 H)", "note": "Its form is shallow in r²SCAN, and may ionise in a larger cell. Its form is of a sort that in HSE06 is almost never as stable as charge +1, except in Ga-rich films with no In.", "r²SCAN": -0.1, "LAK": -0.15, "HSE06": -0.12}, {"member": "cell 2, site 170, Ga 70 (3 O and 1 H)", "note": "Its form lies over another that a wider search found at its site. Its form is of a sort that in HSE06 is almost never as stable as charge +1, except in Ga-rich films with no In.", "r²SCAN": 0.04, "LAK": 0.02, "HSE06": 0.02}, {"member": "cell 3, site 111, Ga 54 (3 O and 1 H)", "note": "Its form lies over another that a wider search found at its site. Its form is of a sort that in HSE06 is almost never as stable as charge +1, except in Ga-rich films with no In.", "r²SCAN": 0.07, "LAK": 0.05, "HSE06": 0.07}, {"member": "cell 3, site 149, Ga 48 (3 O and 1 H)", "note": "Its form leaves a lasting rearrangement of the film. Its form lies over another that a wider search found at its site. Its form is of a sort that in HSE06 is almost never as stable as charge +1, except in Ga-rich films with no In.", "r²SCAN": -0.16, "LAK": -0.19, "HSE06": -0.17}, {"member": "cell 4, site 131, Ga 51 (3 O and 1 H)", "note": "Its form lies over another that a wider search found at its site. Its form is of a sort that in HSE06 is almost never as stable as charge +1, except in Ga-rich films with no In.", "r²SCAN": -0.35, "LAK": -0.39, "HSE06": -0.41}, {"member": "cell 4, site 91, Ga 52 (3 O and 1 H)", "note": "Its form is shallow in r²SCAN, and may ionise in a larger cell. Its form is of a sort that in HSE06 is almost never as stable as charge +1, except in Ga-rich films with no In.", "r²SCAN": -0.2, "LAK": -0.22, "HSE06": -0.26}, {"member": "cell 5, site 125, Ga 46 (3 O and 1 H)", "note": "Its form is shallow in r²SCAN, and may ionise in a larger cell. Its form lies over another that a wider search found at its site. Its form is of a sort that in HSE06 is almost never as stable as charge +1, except in Ga-rich films with no In.", "r²SCAN": -0.21, "LAK": -0.19, "HSE06": -0.24}, {"member": "cell 5, site 135, Ga 61 (3 O and 1 H)", "note": "Its form is shallow in r²SCAN, and may ionise in a larger cell. Its form leaves a lasting rearrangement of the film. Its form lies over another that a wider search found at its site. Its form is of a sort that in HSE06 is almost never as stable as charge +1, except in Ga-rich films with no In.", "r²SCAN": 0.05, "LAK": 0.09, "HSE06": 0.04}, {"member": "cell 6, site 109, Ga 63 (3 O and 1 H)", "note": "Its form leaves a lasting rearrangement of the film. Its form is of a sort that in HSE06 is almost never as stable as charge +1, except in Ga-rich films with no In.", "r²SCAN": 0.41, "LAK": 0.36, "HSE06": 0.4}, {"member": "cell 6, site 76, Ga 40 (4 O and 1 H)", "note": "Its form lies over another that a wider search found at its site. Its form is of a sort that in HSE06 is almost never as stable as charge +1, except in Ga-rich films with no In.", "r²SCAN": -0.04, "LAK": -0.06, "HSE06": -0.04}, {"member": "cell 7, site 116, Ga 68 (3 O and 1 H)", "note": "Its form leaves a lasting rearrangement of the film. Its form is of a sort that in HSE06 is almost never as stable as charge +1, except in Ga-rich films with no In.", "r²SCAN": -0.3, "LAK": -0.33, "HSE06": -0.32}, {"member": "cell 7, site 87, Ga 49 (3 O and 1 H)", "note": "Its form is shallow in r²SCAN, and may ionise in a larger cell. Its form leaves a lasting rearrangement of the film. Its form lies over another that a wider search found at its site. Its form is of a sort that in HSE06 is almost never as stable as charge +1, except in Ga-rich films with no In.", "r²SCAN": 0.66, "LAK": 0.64, "HSE06": 0.69}, {"member": "cell 7, site 87, from a later search, Ga 43 (4 O and 1 H)", "note": "Its form lies over another that a wider search found at its site. Its form is of a sort that in HSE06 is almost never as stable as charge +1, except in Ga-rich films with no In. Its form relaxes to another structure in HSE06.", "r²SCAN": -0.6, "LAK": -0.62, "HSE06": -0.64}, {"member": "cell 8, site 169, Ga 54 (3 O and 1 H)", "note": "Its form lies over another that a wider search found at its site. Its form is of a sort that in HSE06 is almost never as stable as charge +1, except in Ga-rich films with no In.", "r²SCAN": -0.74, "LAK": -0.78, "HSE06": -0.78}, {"member": "cell 8, site 73, Ga 62 (3 O and 1 H)", "note": "Its form is shallow in r²SCAN, and may ionise in a larger cell. Its form lies over another that a wider search found at its site. Its form is of a sort that in HSE06 is almost never as stable as charge +1, except in Ga-rich films with no In.", "r²SCAN": -0.18, "LAK": -0.21, "HSE06": -0.22}], "agreement": {"margin": 0.05, "all methods": {"on_each_member's_sign": {"agree": 14, "disagree": 0, "too_close_to_tell": 4}, "on_each_pair's_order": {"agree": 133, "disagree": 0, "too_close_to_tell": 20}}, "LAK against r²SCAN": {"on_each_member's_sign": {"agree": 14, "disagree": 0, "too_close_to_tell": 4}, "on_each_pair's_order": {"agree": 133, "disagree": 0, "too_close_to_tell": 20}, "mean_difference": -0.0167, "mean_absolute_difference_as_percent_of_the_mean_size": 10.5, "mean_absolute_difference_in_changes_between_members_as_percent_of_their_mean_size": 7.9}, "HSE06 against r²SCAN": {"on_each_member's_sign": {"agree": 15, "disagree": 0, "too_close_to_tell": 3}, "on_each_pair's_order": {"agree": 134, "disagree": 0, "too_close_to_tell": 19}, "mean_difference": -0.0206, "mean_absolute_difference_as_percent_of_the_mean_size": 9.4, "mean_absolute_difference_in_changes_between_members_as_percent_of_their_mean_size": 7.4}}}, {"quantity": "the Ga 2p shift of a metal with a share of the trapped electrons at charge −1 (with two electrons trapped on metals), with the hole, in eV", "methods_and_checks": ["Plane-wave PAW DFT in VASP 6.6.1, with the potentials In_d, Ga_d_GW, Zn, O and H, at 450 eV, in a periodic amorphous cell of about 72 metal atoms, made self-consistent at the one k-point (¼, ¼, ¼). Each run begins with a rough one in PBEsol, which in a charged cell gives a BRMIX warning, as it starts from neutral atoms. Every run is a single point at a structure that r²SCAN relaxed in our DFT code, in a cell that a learned potential had quenched. A defect's structure is a minimum from a search about one site. It needn't be the lowest there, nor its charge the stable one. The cell has one defect for about 100 O, and a uniform background cancels any charge. Its O are matched to the perfect film's by the least movement, which also names any vacant site, and a distance from the defect is from the nearest of that site and its H. r²SCAN and LAK are meta-GGAs, and HSE06 is a screened hybrid. A shift is a core electron's binding energy, as XPS sees it, less its element's mean in the perfect cell. An initial-state shift has no hole, and is that of the depth of r²SCAN's 1s level, for the metals too. A shift with the hole comes from the cost in total energy of taking an electron from one atom's O 1s, In 3d, Ga 2p or Zn 2p shell and out of the cell, while the valence electrons relax, without spin, and the atoms and the other core electrons are held. That cost less the 1s level's depth is set against its mean over eight O, or two atoms of that metal, drawn at random from the perfect cell, and the difference is added to the initial-state shift. A defect's cell is aligned with the perfect one on the levels of the half of the atoms that lie furthest from the defect. The atoms described are any hydroxyl's O, the nearest metal to any H on metal and, where electrons are trapped, the nearby metal or pair of metals whose spheres gain most s electrons in r²SCAN. Beside an H, those must also match the metals that hold the electrons in our DFT code. If that leaves no O or no metal, the most changed one is added, which is that within 4 Å whose 1s level the defect moves most, up or down. In, Ga and Zn count as bonded to O within 2.65, 2.35 and 2.5 Å, and to H within 2.45, 2.2 and 2.25, and H to O within 1.3. An initial-state shift can have the wrong sign beside a defect: in our first 450 or so defects, r²SCAN's hole added 0.4 to 1.0 eV at a hydroxyl, and took 0.3 to 1.0 eV from a metal with trapped electrons, 0.2 ± 0.1 from a hydride's metal and 0.1 ± 0.2 from an O beside a vacancy. Beside a charged defect that was alone, with no free carriers, the shifts would be roughly 0.2 eV higher for each positive charge and lower for each negative one, which can be 100% of them, and that isn't added. The few drawn atoms leave the zero of the shifts with a hole unsure by about 0.04 eV, or 8% of a shift of 0.5 eV. In five defects' cells, a cutoff of 600 eV or four k-points moved r²SCAN's shifts by at most 0.01 eV, or 2% of their mean size. Between gases, such shifts were within about 5% of those of PySCF with all electrons, though each metal had only two or three gases. No larger cell was tried, and no second code has repeated a film. Against hydroxyls' measured O 1s shifts in eight crystalline hydroxides and oxyhydroxides, r²SCAN's were 14% (0.16 eV) off on average, mostly too small, which passes our bar of 25%. LAK's and HSE06's were 12% off. In amorphous InGaZnO₄, ZnGa₂O₄ and ZnAl₂O₄, seven separations of O 1s from a metal's line, less the same in that metal's own oxide, were 92% (0.23 eV) off in r²SCAN, which misses that bar, though the sources themselves scatter by 0.1 to 0.3 eV. The shifts of metal–metal bonds in GaSe and InSe had the right sign and were 33% too small, but are too few for a test. No shift at a vacancy or a hydride was checked."], "members": [{"member": "cell 1, site 124, Ga 38 (4 O)", "note": "Its form is of a sort that in HSE06 is almost never as stable as charge +1, except in Ga-rich films with no In.", "r²SCAN": -0.33, "LAK": -0.36, "HSE06": -0.35}, {"member": "cell 1, site 140, Ga 54 (3 O)", "note": "Its form leaves a lasting rearrangement of the film. Its form is of a sort that in HSE06 is almost never as stable as charge +1, except in Ga-rich films with no In.", "r²SCAN": -0.53, "LAK": -0.56, "HSE06": -0.55}, {"member": "cell 2, site 102, Ga 64 (3 O)", "note": "Its form lies over another that a wider search found at its site. Its form is of a sort that in HSE06 is almost never as stable as charge +1, except in Ga-rich films with no In.", "r²SCAN": -0.47, "LAK": -0.48, "HSE06": -0.48}, {"member": "cell 2, site 102, from a later search, Ga 38 (4 O)", "note": "Its form is shallow in r²SCAN, and may ionise in a larger cell. Its form lies over another that a wider search found at its site. Its form is of a sort that in HSE06 is almost never as stable as charge +1, except in Ga-rich films with no In. Its form relaxes to another structure in HSE06.", "r²SCAN": -1.0, "LAK": -1.08, "HSE06": -1.09}, {"member": "cell 2, site 170, from a later search, Ga 70 (3 O)", "note": "Its form is shallow in r²SCAN, and may ionise in a larger cell. Its form lies over another that a wider search found at its site. Its form is of a sort that in HSE06 is almost never as stable as charge +1, except in Ga-rich films with no In.", "r²SCAN": -0.45, "LAK": -0.51, "HSE06": -0.47}, {"member": "cell 3, site 111, Ga 66 (2 O)", "note": "Its form lies over another that a wider search found at its site. Its form is of a sort that in HSE06 is almost never as stable as charge +1, except in Ga-rich films with no In.", "r²SCAN": -0.41, "LAK": -0.43, "HSE06": -0.42}, {"member": "cell 3, site 111, from a later search, Ga 54 (3 O)", "note": "Its form is of a sort that in HSE06 is almost never as stable as charge +1, except in Ga-rich films with no In.", "r²SCAN": -0.26, "LAK": -0.28, "HSE06": -0.26}, {"member": "cell 3, site 111, from a later search, Ga 66 (3 O)", "note": "Its form is of a sort that in HSE06 is almost never as stable as charge +1, except in Ga-rich films with no In.", "r²SCAN": -0.26, "LAK": -0.27, "HSE06": -0.28}, {"member": "cell 3, site 149, Ga 68 (4 O)", "note": "Its form leaves a lasting rearrangement of the film. Its form lies over another that a wider search found at its site. Its form is of a sort that in HSE06 is almost never as stable as charge +1, except in Ga-rich films with no In.", "r²SCAN": -0.47, "LAK": -0.51, "HSE06": -0.49}, {"member": "cell 3, site 88, Ga 56 (4 O)", "note": "Its form is shallow in r²SCAN, and may ionise in a larger cell. Its form lies over another that a wider search found at its site. Its form is of a sort that in HSE06 is almost never as stable as charge +1, except in Ga-rich films with no In.", "r²SCAN": -0.46, "LAK": -0.53, "HSE06": -0.49}, {"member": "cell 4, site 131, from a later search, Ga 51 (3 O)", "note": "Its form is of a sort that in HSE06 is almost never as stable as charge +1, except in Ga-rich films with no In.", "r²SCAN": -0.7, "LAK": -0.72, "HSE06": -0.74}, {"member": "cell 5, site 122, Ga 42 (4 O)", "note": "Its form is shallow in r²SCAN, and may ionise in a larger cell. Its form is of a sort that in HSE06 is almost never as stable as charge +1, except in Ga-rich films with no In.", "r²SCAN": -1.23, "LAK": -1.24, "HSE06": -1.33}, {"member": "cell 5, site 122, Ga 66 (3 O)", "note": "Its form is shallow in r²SCAN, and may ionise in a larger cell. Its form is of a sort that in HSE06 is almost never as stable as charge +1, except in Ga-rich films with no In.", "r²SCAN": -1.02, "LAK": -1.03, "HSE06": -1.11}, {"member": "cell 5, site 135, Ga 40 (3 O)", "note": "Its form is shallow in r²SCAN, and may ionise in a larger cell. Its form leaves a lasting rearrangement of the film. Its form lies over another that a wider search found at its site. Its form is of a sort that in HSE06 is almost never as stable as charge +1, except in Ga-rich films with no In.", "r²SCAN": -0.75, "LAK": -0.74, "HSE06": -0.83}, {"member": "cell 6, site 109, Ga 48 (3 O)", "note": "Its form leaves a lasting rearrangement of the film. Its form is of a sort that in HSE06 is almost never as stable as charge +1, except in Ga-rich films with no In.", "r²SCAN": -0.55, "LAK": -0.63, "HSE06": -0.57}, {"member": "cell 6, site 76, Ga 50 (3 O)", "note": "Its form lies over another that a wider search found at its site. Its form is of a sort that in HSE06 is almost never as stable as charge +1, except in Ga-rich films with no In.", "r²SCAN": -0.54, "LAK": -0.63, "HSE06": -0.53}, {"member": "cell 7, site 116, Ga 39 (3 O)", "note": "Its form leaves a lasting rearrangement of the film. Its form is of a sort that in HSE06 is almost never as stable as charge +1, except in Ga-rich films with no In.", "r²SCAN": -0.07, "LAK": -0.11, "HSE06": -0.08}, {"member": "cell 7, site 74, Ga 64 (2 O and 1 H)", "note": "Its form is shallow in r²SCAN, and may ionise in a larger cell. Its form lies over another that a wider search found at its site. Its form is of a sort that in HSE06 is almost never as stable as charge +1, except in Ga-rich films with no In.", "r²SCAN": -0.17, "LAK": -0.22, "HSE06": -0.18}, {"member": "cell 7, site 74, from a later search, Ga 64 (3 O)", "note": "Its form lies over another that a wider search found at its site. Its form is of a sort that in HSE06 is almost never as stable as charge +1, except in Ga-rich films with no In.", "r²SCAN": 0.18, "LAK": 0.16, "HSE06": 0.2}, {"member": "cell 7, site 87, Ga 61 (3 O)", "note": "Its form is shallow in r²SCAN, and may ionise in a larger cell. Its form leaves a lasting rearrangement of the film. Its form lies over another that a wider search found at its site. Its form is of a sort that in HSE06 is almost never as stable as charge +1, except in Ga-rich films with no In.", "r²SCAN": -0.79, "LAK": -0.86, "HSE06": -0.86}, {"member": "cell 7, site 87, from a later search, Ga 49 (3 O)", "note": "Its form lies over another that a wider search found at its site. Its form is of a sort that in HSE06 is almost never as stable as charge +1, except in Ga-rich films with no In. Its form relaxes to another structure in HSE06.", "r²SCAN": -0.44, "LAK": -0.49, "HSE06": -0.45}, {"member": "cell 8, site 135, Ga 63 (2 O and 1 H)", "note": "Its form lies over another that a wider search found at its site. Its form is of a sort that in HSE06 is almost never as stable as charge +1, except in Ga-rich films with no In.", "r²SCAN": -0.71, "LAK": -0.78, "HSE06": -0.74}, {"member": "cell 8, site 169, Ga 52 (3 O)", "note": "Its form lies over another that a wider search found at its site. Its form is of a sort that in HSE06 is almost never as stable as charge +1, except in Ga-rich films with no In.", "r²SCAN": -0.51, "LAK": -0.52, "HSE06": -0.57}, {"member": "cell 8, site 73, from a later search, Ga 62 (4 O)", "note": "Its form is shallow in r²SCAN, and may ionise in a larger cell. Its form is of a sort that in HSE06 is almost never as stable as charge +1, except in Ga-rich films with no In.", "r²SCAN": -0.88, "LAK": -0.92, "HSE06": -0.92}], "agreement": {"margin": 0.05, "all methods": {"on_each_member's_sign": {"agree": 24, "disagree": 0}, "on_each_pair's_order": {"agree": 238, "disagree": 0, "too_close_to_tell": 38}}, "LAK against r²SCAN": {"on_each_member's_sign": {"agree": 24, "disagree": 0}, "on_each_pair's_order": {"agree": 241, "disagree": 0, "too_close_to_tell": 35}, "mean_difference": -0.0383, "mean_absolute_difference_as_percent_of_the_mean_size": 7.1, "mean_absolute_difference_in_changes_between_members_as_percent_of_their_mean_size": 8.9}, "HSE06 against r²SCAN": {"on_each_member's_sign": {"agree": 24, "disagree": 0}, "on_each_pair's_order": {"agree": 245, "disagree": 0, "too_close_to_tell": 31}, "mean_difference": -0.0321, "mean_absolute_difference_as_percent_of_the_mean_size": 6.3, "mean_absolute_difference_in_changes_between_members_as_percent_of_their_mean_size": 10.1}}}, {"quantity": "the Ga 2p shift of the nearest metal to an H on metal at charge +1, with the hole, in eV", "methods_and_checks": ["Plane-wave PAW DFT in VASP 6.6.1, with the potentials In_d, Ga_d_GW, Zn, O and H, at 450 eV, in a periodic amorphous cell of about 72 metal atoms, made self-consistent at the one k-point (¼, ¼, ¼). Each run begins with a rough one in PBEsol, which in a charged cell gives a BRMIX warning, as it starts from neutral atoms. Every run is a single point at a structure that r²SCAN relaxed in our DFT code, in a cell that a learned potential had quenched. A defect's structure is a minimum from a search about one site. It needn't be the lowest there, nor its charge the stable one. The cell has one defect for about 100 O, and a uniform background cancels any charge. Its O are matched to the perfect film's by the least movement, which also names any vacant site, and a distance from the defect is from the nearest of that site and its H. r²SCAN and LAK are meta-GGAs, and HSE06 is a screened hybrid. A shift is a core electron's binding energy, as XPS sees it, less its element's mean in the perfect cell. An initial-state shift has no hole, and is that of the depth of r²SCAN's 1s level, for the metals too. A shift with the hole comes from the cost in total energy of taking an electron from one atom's O 1s, In 3d, Ga 2p or Zn 2p shell and out of the cell, while the valence electrons relax, without spin, and the atoms and the other core electrons are held. That cost less the 1s level's depth is set against its mean over eight O, or two atoms of that metal, drawn at random from the perfect cell, and the difference is added to the initial-state shift. A defect's cell is aligned with the perfect one on the levels of the half of the atoms that lie furthest from the defect. The atoms described are any hydroxyl's O, the nearest metal to any H on metal and, where electrons are trapped, the nearby metal or pair of metals whose spheres gain most s electrons in r²SCAN. Beside an H, those must also match the metals that hold the electrons in our DFT code. If that leaves no O or no metal, the most changed one is added, which is that within 4 Å whose 1s level the defect moves most, up or down. In, Ga and Zn count as bonded to O within 2.65, 2.35 and 2.5 Å, and to H within 2.45, 2.2 and 2.25, and H to O within 1.3. An initial-state shift can have the wrong sign beside a defect: in our first 450 or so defects, r²SCAN's hole added 0.4 to 1.0 eV at a hydroxyl, and took 0.3 to 1.0 eV from a metal with trapped electrons, 0.2 ± 0.1 from a hydride's metal and 0.1 ± 0.2 from an O beside a vacancy. Beside a charged defect that was alone, with no free carriers, the shifts would be roughly 0.2 eV higher for each positive charge and lower for each negative one, which can be 100% of them, and that isn't added. The few drawn atoms leave the zero of the shifts with a hole unsure by about 0.04 eV, or 8% of a shift of 0.5 eV. In five defects' cells, a cutoff of 600 eV or four k-points moved r²SCAN's shifts by at most 0.01 eV, or 2% of their mean size. Between gases, such shifts were within about 5% of those of PySCF with all electrons, though each metal had only two or three gases. No larger cell was tried, and no second code has repeated a film. Against hydroxyls' measured O 1s shifts in eight crystalline hydroxides and oxyhydroxides, r²SCAN's were 14% (0.16 eV) off on average, mostly too small, which passes our bar of 25%. LAK's and HSE06's were 12% off. In amorphous InGaZnO₄, ZnGa₂O₄ and ZnAl₂O₄, seven separations of O 1s from a metal's line, less the same in that metal's own oxide, were 92% (0.23 eV) off in r²SCAN, which misses that bar, though the sources themselves scatter by 0.1 to 0.3 eV. The shifts of metal–metal bonds in GaSe and InSe had the right sign and were 33% too small, but are too few for a test. No shift at a vacancy or a hydride was checked."], "members": [{"member": "cell 1, site 124, Ga 51 (4 O and 1 H)", "r²SCAN": 0.01, "LAK": 0.04, "HSE06": 0.02}, {"member": "cell 1, site 140, Ga 47 (3 O and 1 H)", "r²SCAN": -0.26, "LAK": -0.26, "HSE06": -0.29}, {"member": "cell 2, site 102, Ga 38 (4 O and 1 H)", "r²SCAN": -0.01, "LAK": -0.01, "HSE06": -0.02}, {"member": "cell 2, site 133, Ga 50 (3 O and 1 H)", "r²SCAN": -0.14, "LAK": -0.16, "HSE06": -0.15}, {"member": "cell 2, site 170, Ga 70 (3 O and 1 H)", "r²SCAN": 0.3, "LAK": 0.27, "HSE06": 0.3}, {"member": "cell 3, site 111, Ga 54 (3 O and 1 H)", "note": "Its form leaves a lasting rearrangement of the film.", "r²SCAN": 0.14, "LAK": 0.13, "HSE06": 0.15}, {"member": "cell 3, site 149, Ga 68 (4 O and 1 H)", "r²SCAN": 0.16, "LAK": 0.18, "HSE06": 0.19}, {"member": "cell 4, site 91, Ga 52 (4 O and 1 H)", "r²SCAN": 0.08, "LAK": 0.11, "HSE06": 0.08}, {"member": "cell 5, site 125, Ga 46 (3 O and 1 H)", "r²SCAN": 0.43, "LAK": 0.44, "HSE06": 0.45}, {"member": "cell 6, site 109, Ga 63 (3 O and 1 H)", "note": "Its form lies over another that a wider search found at its site.", "r²SCAN": -0.25, "LAK": -0.29, "HSE06": -0.28}, {"member": "cell 6, site 76, Ga 40 (4 O and 1 H)", "r²SCAN": 0.19, "LAK": 0.18, "HSE06": 0.21}, {"member": "cell 7, site 116, Ga 60 (3 O and 1 H)", "r²SCAN": 0.2, "LAK": 0.21, "HSE06": 0.22}, {"member": "cell 7, site 74, Ga 64 (3 O and 1 H)", "r²SCAN": 0.82, "LAK": 0.83, "HSE06": 0.84}, {"member": "cell 7, site 87, Ga 49 (3 O and 1 H)", "note": "Its form leaves a lasting rearrangement of the film.", "r²SCAN": 0.54, "LAK": 0.53, "HSE06": 0.57}, {"member": "cell 8, site 135, Ga 63 (4 O and 1 H)", "r²SCAN": 0.42, "LAK": 0.43, "HSE06": 0.45}, {"member": "cell 8, site 169, Ga 54 (3 O and 1 H)", "r²SCAN": 0.04, "LAK": 0.03, "HSE06": 0.04}, {"member": "cell 8, site 73, Ga 62 (4 O and 1 H)", "r²SCAN": 0.04, "LAK": 0.06, "HSE06": 0.04}], "agreement": {"margin": 0.05, "all methods": {"on_each_member's_sign": {"agree": 13, "disagree": 0, "too_close_to_tell": 4}, "on_each_pair's_order": {"agree": 120, "disagree": 0, "too_close_to_tell": 16}}, "LAK against r²SCAN": {"on_each_member's_sign": {"agree": 13, "disagree": 0, "too_close_to_tell": 4}, "on_each_pair's_order": {"agree": 120, "disagree": 0, "too_close_to_tell": 16}, "mean_difference": 0.000588, "mean_absolute_difference_as_percent_of_the_mean_size": 6.7, "mean_absolute_difference_in_changes_between_members_as_percent_of_their_mean_size": 7.2}, "HSE06 against r²SCAN": {"on_each_member's_sign": {"agree": 13, "disagree": 0, "too_close_to_tell": 4}, "on_each_pair's_order": {"agree": 121, "disagree": 0, "too_close_to_tell": 15}, "mean_difference": 0.00647, "mean_absolute_difference_as_percent_of_the_mean_size": 6.7, "mean_absolute_difference_in_changes_between_members_as_percent_of_their_mean_size": 6.8}}}, {"quantity": "the In 3d shift of a metal with a share of the trapped electrons at charge −1 (with two electrons trapped on metals), with the hole, in eV", "methods_and_checks": ["Plane-wave PAW DFT in VASP 6.6.1, with the potentials In_d, Ga_d_GW, Zn, O and H, at 450 eV, in a periodic amorphous cell of about 72 metal atoms, made self-consistent at the one k-point (¼, ¼, ¼). Each run begins with a rough one in PBEsol, which in a charged cell gives a BRMIX warning, as it starts from neutral atoms. Every run is a single point at a structure that r²SCAN relaxed in our DFT code, in a cell that a learned potential had quenched. A defect's structure is a minimum from a search about one site. It needn't be the lowest there, nor its charge the stable one. The cell has one defect for about 100 O, and a uniform background cancels any charge. Its O are matched to the perfect film's by the least movement, which also names any vacant site, and a distance from the defect is from the nearest of that site and its H. r²SCAN and LAK are meta-GGAs, and HSE06 is a screened hybrid. A shift is a core electron's binding energy, as XPS sees it, less its element's mean in the perfect cell. An initial-state shift has no hole, and is that of the depth of r²SCAN's 1s level, for the metals too. A shift with the hole comes from the cost in total energy of taking an electron from one atom's O 1s, In 3d, Ga 2p or Zn 2p shell and out of the cell, while the valence electrons relax, without spin, and the atoms and the other core electrons are held. That cost less the 1s level's depth is set against its mean over eight O, or two atoms of that metal, drawn at random from the perfect cell, and the difference is added to the initial-state shift. A defect's cell is aligned with the perfect one on the levels of the half of the atoms that lie furthest from the defect. The atoms described are any hydroxyl's O, the nearest metal to any H on metal and, where electrons are trapped, the nearby metal or pair of metals whose spheres gain most s electrons in r²SCAN. Beside an H, those must also match the metals that hold the electrons in our DFT code. If that leaves no O or no metal, the most changed one is added, which is that within 4 Å whose 1s level the defect moves most, up or down. In, Ga and Zn count as bonded to O within 2.65, 2.35 and 2.5 Å, and to H within 2.45, 2.2 and 2.25, and H to O within 1.3. An initial-state shift can have the wrong sign beside a defect: in our first 450 or so defects, r²SCAN's hole added 0.4 to 1.0 eV at a hydroxyl, and took 0.3 to 1.0 eV from a metal with trapped electrons, 0.2 ± 0.1 from a hydride's metal and 0.1 ± 0.2 from an O beside a vacancy. Beside a charged defect that was alone, with no free carriers, the shifts would be roughly 0.2 eV higher for each positive charge and lower for each negative one, which can be 100% of them, and that isn't added. The few drawn atoms leave the zero of the shifts with a hole unsure by about 0.04 eV, or 8% of a shift of 0.5 eV. In five defects' cells, a cutoff of 600 eV or four k-points moved r²SCAN's shifts by at most 0.01 eV, or 2% of their mean size. Between gases, such shifts were within about 5% of those of PySCF with all electrons, though each metal had only two or three gases. No larger cell was tried, and no second code has repeated a film. Against hydroxyls' measured O 1s shifts in eight crystalline hydroxides and oxyhydroxides, r²SCAN's were 14% (0.16 eV) off on average, mostly too small, which passes our bar of 25%. LAK's and HSE06's were 12% off. In amorphous InGaZnO₄, ZnGa₂O₄ and ZnAl₂O₄, seven separations of O 1s from a metal's line, less the same in that metal's own oxide, were 92% (0.23 eV) off in r²SCAN, which misses that bar, though the sources themselves scatter by 0.1 to 0.3 eV. The shifts of metal–metal bonds in GaSe and InSe had the right sign and were 33% too small, but are too few for a test. No shift at a vacancy or a hydride was checked."], "members": [{"member": "cell 1, site 124, In 5 (3 O)", "note": "Its form is of a sort that in HSE06 is almost never as stable as charge +1, except in Ga-rich films with no In.", "r²SCAN": -0.3, "LAK": -0.29, "HSE06": -0.33}, {"member": "cell 1, site 140, In 26 (4 O)", "note": "Its form leaves a lasting rearrangement of the film. Its form is of a sort that in HSE06 is almost never as stable as charge +1, except in Ga-rich films with no In.", "r²SCAN": -0.31, "LAK": -0.34, "HSE06": -0.35}, {"member": "cell 1, site 78, In 0 (5 O)", "note": "Its form is of a sort that in HSE06 is almost never as stable as charge +1, except in Ga-rich films with no In.", "r²SCAN": -0.23, "LAK": -0.18, "HSE06": -0.24}, {"member": "cell 1, site 78, In 6 (4 O)", "note": "Its form is of a sort that in HSE06 is almost never as stable as charge +1, except in Ga-rich films with no In.", "r²SCAN": -0.24, "LAK": -0.24, "HSE06": -0.24}, {"member": "cell 2, site 102, from a later search, In 25 (5 O)", "note": "Its form is shallow in r²SCAN, and may ionise in a larger cell. Its form lies over another that a wider search found at its site. Its form is of a sort that in HSE06 is almost never as stable as charge +1, except in Ga-rich films with no In. Its form relaxes to another structure in HSE06.", "r²SCAN": -0.88, "LAK": -0.92, "HSE06": -1.0}, {"member": "cell 2, site 133, In 10 (5 O)", "note": "Its form is shallow in r²SCAN, and may ionise in a larger cell. Its form is of a sort that in HSE06 is almost never as stable as charge +1, except in Ga-rich films with no In.", "r²SCAN": -0.83, "LAK": -0.8, "HSE06": -0.98}, {"member": "cell 2, site 133, In 12 (5 O)", "note": "Its form is shallow in r²SCAN, and may ionise in a larger cell. Its form is of a sort that in HSE06 is almost never as stable as charge +1, except in Ga-rich films with no In.", "r²SCAN": -0.36, "LAK": -0.35, "HSE06": -0.43}, {"member": "cell 2, site 170, In 11 (3 O and 1 H)", "note": "Its form lies over another that a wider search found at its site. Its form is of a sort that in HSE06 is almost never as stable as charge +1, except in Ga-rich films with no In.", "r²SCAN": -0.15, "LAK": -0.15, "HSE06": -0.17}, {"member": "cell 2, site 170, In 5 (3 O)", "note": "Its form lies over another that a wider search found at its site. Its form is of a sort that in HSE06 is almost never as stable as charge +1, except in Ga-rich films with no In.", "r²SCAN": -0.31, "LAK": -0.35, "HSE06": -0.32}, {"member": "cell 2, site 170, from a later search, In 11 (3 O)", "note": "Its form is shallow in r²SCAN, and may ionise in a larger cell. Its form lies over another that a wider search found at its site. Its form is of a sort that in HSE06 is almost never as stable as charge +1, except in Ga-rich films with no In.", "r²SCAN": -0.35, "LAK": -0.33, "HSE06": -0.38}, {"member": "cell 3, site 149, In 19 (4 O)", "note": "Its form leaves a lasting rearrangement of the film. Its form lies over another that a wider search found at its site. Its form is of a sort that in HSE06 is almost never as stable as charge +1, except in Ga-rich films with no In.", "r²SCAN": -0.62, "LAK": -0.63, "HSE06": -0.67}, {"member": "cell 3, site 88, In 8 (4 O)", "note": "Its form is shallow in r²SCAN, and may ionise in a larger cell. Its form lies over another that a wider search found at its site. Its form is of a sort that in HSE06 is almost never as stable as charge +1, except in Ga-rich films with no In.", "r²SCAN": -1.08, "LAK": -1.1, "HSE06": -1.16}, {"member": "cell 3, site 88, from a later search, In 2 (4 O)", "note": "Its form is shallow in r²SCAN, and may ionise in a larger cell. Its form is of a sort that in HSE06 is almost never as stable as charge +1, except in Ga-rich films with no In.", "r²SCAN": -0.53, "LAK": -0.56, "HSE06": -0.57}, {"member": "cell 3, site 88, from a later search, In 8 (4 O)", "note": "Its form is shallow in r²SCAN, and may ionise in a larger cell. Its form is of a sort that in HSE06 is almost never as stable as charge +1, except in Ga-rich films with no In.", "r²SCAN": -0.89, "LAK": -0.92, "HSE06": -0.95}, {"member": "cell 4, site 131, In 29 (4 O)", "note": "Its form lies over another that a wider search found at its site. Its form is of a sort that in HSE06 is almost never as stable as charge +1, except in Ga-rich films with no In.", "r²SCAN": -0.32, "LAK": -0.38, "HSE06": -0.35}, {"member": "cell 4, site 131, In 7 (2 O)", "note": "Its form lies over another that a wider search found at its site. Its form is of a sort that in HSE06 is almost never as stable as charge +1, except in Ga-rich films with no In.", "r²SCAN": -0.31, "LAK": -0.31, "HSE06": -0.34}, {"member": "cell 4, site 131, from a later search, In 29 (4 O and 1 H)", "note": "Its form is of a sort that in HSE06 is almost never as stable as charge +1, except in Ga-rich films with no In.", "r²SCAN": -0.54, "LAK": -0.59, "HSE06": -0.61}, {"member": "cell 4, site 163, In 2 (2 O)", "note": "Its form is shallow in r²SCAN, and may ionise in a larger cell. Its form lies over another that a wider search found at its site. Its form is of a sort that in HSE06 is almost never as stable as charge +1, except in Ga-rich films with no In.", "r²SCAN": -0.79, "LAK": -0.77, "HSE06": -0.9}, {"member": "cell 4, site 163, from a later search, In 2 (4 O)", "note": "Its form is of a sort that in HSE06 is almost never as stable as charge +1, except in Ga-rich films with no In.", "r²SCAN": -0.06, "LAK": -0.07, "HSE06": -0.11}, {"member": "cell 4, site 163, from a later search, In 4 (3 O)", "note": "Its form is of a sort that in HSE06 is almost never as stable as charge +1, except in Ga-rich films with no In.", "r²SCAN": -0.55, "LAK": -0.58, "HSE06": -0.58}, {"member": "cell 4, site 91, In 15 (4 O)", "note": "Its form is shallow in r²SCAN, and may ionise in a larger cell. Its form is of a sort that in HSE06 is almost never as stable as charge +1, except in Ga-rich films with no In.", "r²SCAN": -1.03, "LAK": -1.06, "HSE06": -1.15}, {"member": "cell 4, site 91, In 17 (5 O)", "note": "Its form is shallow in r²SCAN, and may ionise in a larger cell. Its form is of a sort that in HSE06 is almost never as stable as charge +1, except in Ga-rich films with no In.", "r²SCAN": -0.57, "LAK": -0.6, "HSE06": -0.67}, {"member": "cell 5, site 125, In 23 (3 O)", "note": "Its form is shallow in r²SCAN, and may ionise in a larger cell. Its form lies over another that a wider search found at its site. Its form is of a sort that in HSE06 is almost never as stable as charge +1, except in Ga-rich films with no In.", "r²SCAN": -0.67, "LAK": -0.65, "HSE06": -0.71}, {"member": "cell 5, site 125, In 5 (4 O)", "note": "Its form is shallow in r²SCAN, and may ionise in a larger cell. Its form lies over another that a wider search found at its site. Its form is of a sort that in HSE06 is almost never as stable as charge +1, except in Ga-rich films with no In.", "r²SCAN": -0.43, "LAK": -0.47, "HSE06": -0.46}, {"member": "cell 6, site 109, In 31 (4 O)", "note": "Its form leaves a lasting rearrangement of the film. Its form is of a sort that in HSE06 is almost never as stable as charge +1, except in Ga-rich films with no In.", "r²SCAN": -0.27, "LAK": -0.26, "HSE06": -0.31}, {"member": "cell 6, site 76, In 26 (4 O)", "note": "Its form lies over another that a wider search found at its site. Its form is of a sort that in HSE06 is almost never as stable as charge +1, except in Ga-rich films with no In.", "r²SCAN": -0.52, "LAK": -0.52, "HSE06": -0.56}, {"member": "cell 6, site 79, In 34 (3 O)", "note": "Its form is of a sort that in HSE06 is almost never as stable as charge +1, except in Ga-rich films with no In.", "r²SCAN": -0.27, "LAK": -0.29, "HSE06": -0.3}, {"member": "cell 6, site 79, In 8 (3 O)", "note": "Its form is of a sort that in HSE06 is almost never as stable as charge +1, except in Ga-rich films with no In.", "r²SCAN": -0.25, "LAK": -0.28, "HSE06": -0.26}, {"member": "cell 7, site 116, In 1 (3 O)", "note": "Its form leaves a lasting rearrangement of the film. Its form is of a sort that in HSE06 is almost never as stable as charge +1, except in Ga-rich films with no In.", "r²SCAN": 0.2, "LAK": 0.19, "HSE06": 0.21}, {"member": "cell 7, site 74, In 25 (5 O)", "note": "Its form is shallow in r²SCAN, and may ionise in a larger cell. Its form lies over another that a wider search found at its site. Its form is of a sort that in HSE06 is almost never as stable as charge +1, except in Ga-rich films with no In.", "r²SCAN": -0.49, "LAK": -0.48, "HSE06": -0.55}, {"member": "cell 7, site 74, from a later search, In 6 (3 O)", "note": "Its form lies over another that a wider search found at its site. Its form is of a sort that in HSE06 is almost never as stable as charge +1, except in Ga-rich films with no In.", "r²SCAN": -0.13, "LAK": -0.12, "HSE06": -0.15}, {"member": "cell 7, site 87, In 16 (5 O)", "note": "Its form is shallow in r²SCAN, and may ionise in a larger cell. Its form leaves a lasting rearrangement of the film. Its form lies over another that a wider search found at its site. Its form is of a sort that in HSE06 is almost never as stable as charge +1, except in Ga-rich films with no In.", "r²SCAN": -0.56, "LAK": -0.58, "HSE06": -0.65}, {"member": "cell 7, site 87, from a later search, In 10 (4 O and 1 H)", "note": "Its form lies over another that a wider search found at its site. Its form is of a sort that in HSE06 is almost never as stable as charge +1, except in Ga-rich films with no In. Its form relaxes to another structure in HSE06.", "r²SCAN": -0.32, "LAK": -0.33, "HSE06": -0.37}, {"member": "cell 8, site 135, In 11 (4 O)", "note": "Its form lies over another that a wider search found at its site. Its form is of a sort that in HSE06 is almost never as stable as charge +1, except in Ga-rich films with no In.", "r²SCAN": -0.48, "LAK": -0.5, "HSE06": -0.51}, {"member": "cell 8, site 73, In 16 (2 O)", "note": "Its form is shallow in r²SCAN, and may ionise in a larger cell. Its form lies over another that a wider search found at its site. Its form is of a sort that in HSE06 is almost never as stable as charge +1, except in Ga-rich films with no In.", "r²SCAN": -0.87, "LAK": -0.9, "HSE06": -0.95}, {"member": "cell 8, site 73, from a later search, In 12 (5 O)", "note": "Its form is shallow in r²SCAN, and may ionise in a larger cell. Its form is of a sort that in HSE06 is almost never as stable as charge +1, except in Ga-rich films with no In.", "r²SCAN": -0.23, "LAK": -0.23, "HSE06": -0.28}], "agreement": {"margin": 0.05, "all methods": {"on_each_member's_sign": {"agree": 36, "disagree": 0}, "on_each_pair's_order": {"agree": 523, "disagree": 0, "too_close_to_tell": 107}}, "LAK against r²SCAN": {"on_each_member's_sign": {"agree": 36, "disagree": 0}, "on_each_pair's_order": {"agree": 530, "disagree": 0, "too_close_to_tell": 100}, "mean_difference": -0.0111, "mean_absolute_difference_as_percent_of_the_mean_size": 4.6, "mean_absolute_difference_in_changes_between_members_as_percent_of_their_mean_size": 8.7}, "HSE06 against r²SCAN": {"on_each_member's_sign": {"agree": 36, "disagree": 0}, "on_each_pair's_order": {"agree": 533, "disagree": 0, "too_close_to_tell": 97}, "mean_difference": -0.0503, "mean_absolute_difference_as_percent_of_the_mean_size": 10.8, "mean_absolute_difference_in_changes_between_members_as_percent_of_their_mean_size": 12.6}}}, {"quantity": "the O 1s shift of the most changed O within 4 Å at charge −1 (with two electrons trapped on metals), with the hole, in eV", "methods_and_checks": ["Plane-wave PAW DFT in VASP 6.6.1, with the potentials In_d, Ga_d_GW, Zn, O and H, at 450 eV, in a periodic amorphous cell of about 72 metal atoms, made self-consistent at the one k-point (¼, ¼, ¼). Each run begins with a rough one in PBEsol, which in a charged cell gives a BRMIX warning, as it starts from neutral atoms. Every run is a single point at a structure that r²SCAN relaxed in our DFT code, in a cell that a learned potential had quenched. A defect's structure is a minimum from a search about one site. It needn't be the lowest there, nor its charge the stable one. The cell has one defect for about 100 O, and a uniform background cancels any charge. Its O are matched to the perfect film's by the least movement, which also names any vacant site, and a distance from the defect is from the nearest of that site and its H. r²SCAN and LAK are meta-GGAs, and HSE06 is a screened hybrid. A shift is a core electron's binding energy, as XPS sees it, less its element's mean in the perfect cell. An initial-state shift has no hole, and is that of the depth of r²SCAN's 1s level, for the metals too. A shift with the hole comes from the cost in total energy of taking an electron from one atom's O 1s, In 3d, Ga 2p or Zn 2p shell and out of the cell, while the valence electrons relax, without spin, and the atoms and the other core electrons are held. That cost less the 1s level's depth is set against its mean over eight O, or two atoms of that metal, drawn at random from the perfect cell, and the difference is added to the initial-state shift. A defect's cell is aligned with the perfect one on the levels of the half of the atoms that lie furthest from the defect. The atoms described are any hydroxyl's O, the nearest metal to any H on metal and, where electrons are trapped, the nearby metal or pair of metals whose spheres gain most s electrons in r²SCAN. Beside an H, those must also match the metals that hold the electrons in our DFT code. If that leaves no O or no metal, the most changed one is added, which is that within 4 Å whose 1s level the defect moves most, up or down. In, Ga and Zn count as bonded to O within 2.65, 2.35 and 2.5 Å, and to H within 2.45, 2.2 and 2.25, and H to O within 1.3. An initial-state shift can have the wrong sign beside a defect: in our first 450 or so defects, r²SCAN's hole added 0.4 to 1.0 eV at a hydroxyl, and took 0.3 to 1.0 eV from a metal with trapped electrons, 0.2 ± 0.1 from a hydride's metal and 0.1 ± 0.2 from an O beside a vacancy. Beside a charged defect that was alone, with no free carriers, the shifts would be roughly 0.2 eV higher for each positive charge and lower for each negative one, which can be 100% of them, and that isn't added. The few drawn atoms leave the zero of the shifts with a hole unsure by about 0.04 eV, or 8% of a shift of 0.5 eV. In five defects' cells, a cutoff of 600 eV or four k-points moved r²SCAN's shifts by at most 0.01 eV, or 2% of their mean size. Between gases, such shifts were within about 5% of those of PySCF with all electrons, though each metal had only two or three gases. No larger cell was tried, and no second code has repeated a film. Against hydroxyls' measured O 1s shifts in eight crystalline hydroxides and oxyhydroxides, r²SCAN's were 14% (0.16 eV) off on average, mostly too small, which passes our bar of 25%. LAK's and HSE06's were 12% off. In amorphous InGaZnO₄, ZnGa₂O₄ and ZnAl₂O₄, seven separations of O 1s from a metal's line, less the same in that metal's own oxide, were 92% (0.23 eV) off in r²SCAN, which misses that bar, though the sources themselves scatter by 0.1 to 0.3 eV. The shifts of metal–metal bonds in GaSe and InSe had the right sign and were 33% too small, but are too few for a test. No shift at a vacancy or a hydride was checked."], "members": [{"member": "cell 1, site 124, O 146 (InGa2)", "note": "Its form is of a sort that in HSE06 is almost never as stable as charge +1, except in Ga-rich films with no In.", "r²SCAN": -0.59, "LAK": -0.59, "HSE06": -0.63}, {"member": "cell 1, site 140, O 174 (InGa2)", "note": "Its form leaves a lasting rearrangement of the film. Its form is of a sort that in HSE06 is almost never as stable as charge +1, except in Ga-rich films with no In.", "r²SCAN": -0.5, "LAK": -0.52, "HSE06": -0.51}, {"member": "cell 1, site 78, O 86 (In3Ga)", "note": "Its form is of a sort that in HSE06 is almost never as stable as charge +1, except in Ga-rich films with no In.", "r²SCAN": -0.44, "LAK": -0.44, "HSE06": -0.46}, {"member": "cell 2, site 102, O 102 (InGa2)", "note": "Its form lies over another that a wider search found at its site. Its form is of a sort that in HSE06 is almost never as stable as charge +1, except in Ga-rich films with no In.", "r²SCAN": -0.65, "LAK": -0.67, "HSE06": -0.69}, {"member": "cell 2, site 102, from a later search, O 127 (In3Ga)", "note": "Its form is shallow in r²SCAN, and may ionise in a larger cell. Its form lies over another that a wider search found at its site. Its form is of a sort that in HSE06 is almost never as stable as charge +1, except in Ga-rich films with no In. Its form relaxes to another structure in HSE06.", "r²SCAN": -0.93, "LAK": -1.0, "HSE06": -1.0}, {"member": "cell 2, site 133, O 147 (In3Ga)", "note": "Its form is shallow in r²SCAN, and may ionise in a larger cell. Its form is of a sort that in HSE06 is almost never as stable as charge +1, except in Ga-rich films with no In.", "r²SCAN": -0.49, "LAK": -0.56, "HSE06": -0.56}, {"member": "cell 2, site 170, O 89 (In2Ga)", "note": "Its form lies over another that a wider search found at its site. Its form is of a sort that in HSE06 is almost never as stable as charge +1, except in Ga-rich films with no In.", "r²SCAN": -0.61, "LAK": -0.64, "HSE06": -0.63}, {"member": "cell 2, site 170, from a later search, O 149 (In2Ga)", "note": "Its form is shallow in r²SCAN, and may ionise in a larger cell. Its form lies over another that a wider search found at its site. Its form is of a sort that in HSE06 is almost never as stable as charge +1, except in Ga-rich films with no In.", "r²SCAN": -0.85, "LAK": -0.87, "HSE06": -0.89}, {"member": "cell 3, site 111, O 165 (InGa2)", "note": "Its form lies over another that a wider search found at its site. Its form is of a sort that in HSE06 is almost never as stable as charge +1, except in Ga-rich films with no In.", "r²SCAN": -0.36, "LAK": -0.36, "HSE06": -0.38}, {"member": "cell 3, site 111, from a later search, O 152 (In3Ga)", "note": "Its form is of a sort that in HSE06 is almost never as stable as charge +1, except in Ga-rich films with no In.", "r²SCAN": 0.2, "LAK": 0.21, "HSE06": 0.2}, {"member": "cell 3, site 149, O 106 (In2Ga)", "note": "Its form leaves a lasting rearrangement of the film. Its form lies over another that a wider search found at its site. Its form is of a sort that in HSE06 is almost never as stable as charge +1, except in Ga-rich films with no In.", "r²SCAN": -0.19, "LAK": -0.2, "HSE06": -0.2}, {"member": "cell 3, site 88, O 178 (In4)", "note": "Its form is shallow in r²SCAN, and may ionise in a larger cell. Its form lies over another that a wider search found at its site. Its form is of a sort that in HSE06 is almost never as stable as charge +1, except in Ga-rich films with no In.", "r²SCAN": 0.01, "LAK": 0.01, "HSE06": 0.01}, {"member": "cell 3, site 88, from a later search, O 128 (In2Ga)", "note": "Its form is shallow in r²SCAN, and may ionise in a larger cell. Its form is of a sort that in HSE06 is almost never as stable as charge +1, except in Ga-rich films with no In.", "r²SCAN": 0.07, "LAK": 0.1, "HSE06": 0.05}, {"member": "cell 4, site 131, O 100 (In3)", "note": "Its form lies over another that a wider search found at its site. Its form is of a sort that in HSE06 is almost never as stable as charge +1, except in Ga-rich films with no In.", "r²SCAN": -0.91, "LAK": -0.97, "HSE06": -0.97}, {"member": "cell 4, site 131, from a later search, O 80 (In2Ga)", "note": "Its form is of a sort that in HSE06 is almost never as stable as charge +1, except in Ga-rich films with no In.", "r²SCAN": 0.15, "LAK": 0.17, "HSE06": 0.14}, {"member": "cell 4, site 163, O 142 (InGa2)", "note": "Its form is shallow in r²SCAN, and may ionise in a larger cell. Its form lies over another that a wider search found at its site. Its form is of a sort that in HSE06 is almost never as stable as charge +1, except in Ga-rich films with no In.", "r²SCAN": -0.14, "LAK": -0.15, "HSE06": -0.2}, {"member": "cell 4, site 163, from a later search, O 157 (In3)", "note": "Its form is of a sort that in HSE06 is almost never as stable as charge +1, except in Ga-rich films with no In.", "r²SCAN": -0.7, "LAK": -0.73, "HSE06": -0.72}, {"member": "cell 4, site 91, O 115 (In4)", "note": "Its form is shallow in r²SCAN, and may ionise in a larger cell. Its form is of a sort that in HSE06 is almost never as stable as charge +1, except in Ga-rich films with no In.", "r²SCAN": -0.74, "LAK": -0.81, "HSE06": -0.8}, {"member": "cell 5, site 122, O 125 (In2Ga)", "note": "Its form is shallow in r²SCAN, and may ionise in a larger cell. Its form is of a sort that in HSE06 is almost never as stable as charge +1, except in Ga-rich films with no In.", "r²SCAN": -0.85, "LAK": -0.88, "HSE06": -0.91}, {"member": "cell 5, site 125, O 165 (In2Ga)", "note": "Its form is shallow in r²SCAN, and may ionise in a larger cell. Its form lies over another that a wider search found at its site. Its form is of a sort that in HSE06 is almost never as stable as charge +1, except in Ga-rich films with no In.", "r²SCAN": -0.37, "LAK": -0.37, "HSE06": -0.37}, {"member": "cell 5, site 135, O 160 (In2Ga2)", "note": "Its form is shallow in r²SCAN, and may ionise in a larger cell. Its form leaves a lasting rearrangement of the film. Its form lies over another that a wider search found at its site. Its form is of a sort that in HSE06 is almost never as stable as charge +1, except in Ga-rich films with no In.", "r²SCAN": 0.32, "LAK": 0.31, "HSE06": 0.3}, {"member": "cell 6, site 109, O 162 (In2Ga2)", "note": "Its form leaves a lasting rearrangement of the film. Its form is of a sort that in HSE06 is almost never as stable as charge +1, except in Ga-rich films with no In.", "r²SCAN": 0.88, "LAK": 0.86, "HSE06": 0.89}, {"member": "cell 6, site 76, O 147 (In3Ga)", "note": "Its form lies over another that a wider search found at its site. Its form is of a sort that in HSE06 is almost never as stable as charge +1, except in Ga-rich films with no In.", "r²SCAN": 0.4, "LAK": 0.4, "HSE06": 0.42}, {"member": "cell 6, site 79, O 117 (In2Ga)", "note": "Its form is of a sort that in HSE06 is almost never as stable as charge +1, except in Ga-rich films with no In.", "r²SCAN": -0.28, "LAK": -0.33, "HSE06": -0.28}, {"member": "cell 7, site 116, O 151 (Ga4)", "note": "Its form leaves a lasting rearrangement of the film. Its form is of a sort that in HSE06 is almost never as stable as charge +1, except in Ga-rich films with no In.", "r²SCAN": 1.25, "LAK": 1.27, "HSE06": 1.27}, {"member": "cell 7, site 74, O 122 (InGa2)", "note": "Its form is shallow in r²SCAN, and may ionise in a larger cell. Its form lies over another that a wider search found at its site. Its form is of a sort that in HSE06 is almost never as stable as charge +1, except in Ga-rich films with no In.", "r²SCAN": -0.79, "LAK": -0.81, "HSE06": -0.84}, {"member": "cell 7, site 74, from a later search, O 96 (In3)", "note": "Its form lies over another that a wider search found at its site. Its form is of a sort that in HSE06 is almost never as stable as charge +1, except in Ga-rich films with no In.", "r²SCAN": -0.68, "LAK": -0.71, "HSE06": -0.67}, {"member": "cell 7, site 87, O 97 (InGa2)", "note": "Its form is shallow in r²SCAN, and may ionise in a larger cell. Its form leaves a lasting rearrangement of the film. Its form lies over another that a wider search found at its site. Its form is of a sort that in HSE06 is almost never as stable as charge +1, except in Ga-rich films with no In.", "r²SCAN": 0.58, "LAK": 0.62, "HSE06": 0.59}, {"member": "cell 7, site 87, from a later search, O 107 (In2Ga)", "note": "Its form lies over another that a wider search found at its site. Its form is of a sort that in HSE06 is almost never as stable as charge +1, except in Ga-rich films with no In. Its form relaxes to another structure in HSE06.", "r²SCAN": -0.92, "LAK": -0.93, "HSE06": -0.97}, {"member": "cell 8, site 135, O 127 (In3Ga)", "note": "Its form lies over another that a wider search found at its site. Its form is of a sort that in HSE06 is almost never as stable as charge +1, except in Ga-rich films with no In.", "r²SCAN": -0.74, "LAK": -0.77, "HSE06": -0.75}, {"member": "cell 8, site 169, O 82 (In2Ga)", "note": "Its form lies over another that a wider search found at its site. Its form is of a sort that in HSE06 is almost never as stable as charge +1, except in Ga-rich films with no In.", "r²SCAN": -1.13, "LAK": -1.2, "HSE06": -1.19}, {"member": "cell 8, site 73, O 106 (In3)", "note": "Its form is shallow in r²SCAN, and may ionise in a larger cell. Its form lies over another that a wider search found at its site. Its form is of a sort that in HSE06 is almost never as stable as charge +1, except in Ga-rich films with no In.", "r²SCAN": -1.33, "LAK": -1.35, "HSE06": -1.39}, {"member": "cell 8, site 73, from a later search, O 170 (InGa2)", "note": "Its form is shallow in r²SCAN, and may ionise in a larger cell. Its form is of a sort that in HSE06 is almost never as stable as charge +1, except in Ga-rich films with no In.", "r²SCAN": -0.5, "LAK": -0.54, "HSE06": -0.53}], "agreement": {"margin": 0.05, "all methods": {"on_each_member's_sign": {"agree": 31, "disagree": 0, "too_close_to_tell": 2}, "on_each_pair's_order": {"agree": 497, "disagree": 0, "too_close_to_tell": 31}}, "LAK against r²SCAN": {"on_each_member's_sign": {"agree": 32, "disagree": 0, "too_close_to_tell": 1}, "on_each_pair's_order": {"agree": 502, "disagree": 0, "too_close_to_tell": 26}, "mean_difference": -0.0188, "mean_absolute_difference_as_percent_of_the_mean_size": 4.4, "mean_absolute_difference_in_changes_between_members_as_percent_of_their_mean_size": 5.0}, "HSE06 against r²SCAN": {"on_each_member's_sign": {"agree": 31, "disagree": 0, "too_close_to_tell": 2}, "on_each_pair's_order": {"agree": 502, "disagree": 0, "too_close_to_tell": 26}, "mean_difference": -0.0255, "mean_absolute_difference_as_percent_of_the_mean_size": 5.0, "mean_absolute_difference_in_changes_between_members_as_percent_of_their_mean_size": 5.0}}}, {"quantity": "the O 1s shift of the most changed O within 4 Å at charge +1, with the hole, in eV", "methods_and_checks": ["Plane-wave PAW DFT in VASP 6.6.1, with the potentials In_d, Ga_d_GW, Zn, O and H, at 450 eV, in a periodic amorphous cell of about 72 metal atoms, made self-consistent at the one k-point (¼, ¼, ¼). Each run begins with a rough one in PBEsol, which in a charged cell gives a BRMIX warning, as it starts from neutral atoms. Every run is a single point at a structure that r²SCAN relaxed in our DFT code, in a cell that a learned potential had quenched. A defect's structure is a minimum from a search about one site. It needn't be the lowest there, nor its charge the stable one. The cell has one defect for about 100 O, and a uniform background cancels any charge. Its O are matched to the perfect film's by the least movement, which also names any vacant site, and a distance from the defect is from the nearest of that site and its H. r²SCAN and LAK are meta-GGAs, and HSE06 is a screened hybrid. A shift is a core electron's binding energy, as XPS sees it, less its element's mean in the perfect cell. An initial-state shift has no hole, and is that of the depth of r²SCAN's 1s level, for the metals too. A shift with the hole comes from the cost in total energy of taking an electron from one atom's O 1s, In 3d, Ga 2p or Zn 2p shell and out of the cell, while the valence electrons relax, without spin, and the atoms and the other core electrons are held. That cost less the 1s level's depth is set against its mean over eight O, or two atoms of that metal, drawn at random from the perfect cell, and the difference is added to the initial-state shift. A defect's cell is aligned with the perfect one on the levels of the half of the atoms that lie furthest from the defect. The atoms described are any hydroxyl's O, the nearest metal to any H on metal and, where electrons are trapped, the nearby metal or pair of metals whose spheres gain most s electrons in r²SCAN. Beside an H, those must also match the metals that hold the electrons in our DFT code. If that leaves no O or no metal, the most changed one is added, which is that within 4 Å whose 1s level the defect moves most, up or down. In, Ga and Zn count as bonded to O within 2.65, 2.35 and 2.5 Å, and to H within 2.45, 2.2 and 2.25, and H to O within 1.3. An initial-state shift can have the wrong sign beside a defect: in our first 450 or so defects, r²SCAN's hole added 0.4 to 1.0 eV at a hydroxyl, and took 0.3 to 1.0 eV from a metal with trapped electrons, 0.2 ± 0.1 from a hydride's metal and 0.1 ± 0.2 from an O beside a vacancy. Beside a charged defect that was alone, with no free carriers, the shifts would be roughly 0.2 eV higher for each positive charge and lower for each negative one, which can be 100% of them, and that isn't added. The few drawn atoms leave the zero of the shifts with a hole unsure by about 0.04 eV, or 8% of a shift of 0.5 eV. In five defects' cells, a cutoff of 600 eV or four k-points moved r²SCAN's shifts by at most 0.01 eV, or 2% of their mean size. Between gases, such shifts were within about 5% of those of PySCF with all electrons, though each metal had only two or three gases. No larger cell was tried, and no second code has repeated a film. Against hydroxyls' measured O 1s shifts in eight crystalline hydroxides and oxyhydroxides, r²SCAN's were 14% (0.16 eV) off on average, mostly too small, which passes our bar of 25%. LAK's and HSE06's were 12% off. In amorphous InGaZnO₄, ZnGa₂O₄ and ZnAl₂O₄, seven separations of O 1s from a metal's line, less the same in that metal's own oxide, were 92% (0.23 eV) off in r²SCAN, which misses that bar, though the sources themselves scatter by 0.1 to 0.3 eV. The shifts of metal–metal bonds in GaSe and InSe had the right sign and were 33% too small, but are too few for a test. No shift at a vacancy or a hydride was checked."], "members": [{"member": "cell 1, site 124, O 146 (InGa2)", "r²SCAN": -0.25, "LAK": -0.22, "HSE06": -0.27}, {"member": "cell 1, site 140, O 118 (In2Ga2)", "r²SCAN": -0.06, "LAK": -0.08, "HSE06": -0.05}, {"member": "cell 1, site 78, O 120 (In4)", "r²SCAN": 0.08, "LAK": 0.1, "HSE06": 0.1}, {"member": "cell 2, site 102, O 121 (In3)", "r²SCAN": -0.32, "LAK": -0.32, "HSE06": -0.32}, {"member": "cell 2, site 133, O 85 (Ga3)", "r²SCAN": 0.49, "LAK": 0.5, "HSE06": 0.49}, {"member": "cell 2, site 170, O 134 (In2Ga)", "r²SCAN": 0.05, "LAK": 0.05, "HSE06": 0.06}, {"member": "cell 3, site 111, O 83 (InGa2)", "note": "Its form leaves a lasting rearrangement of the film.", "r²SCAN": 0.57, "LAK": 0.59, "HSE06": 0.58}, {"member": "cell 3, site 149, O 107 (In2Ga)", "r²SCAN": 0.0, "LAK": 0.02, "HSE06": 0.01}, {"member": "cell 3, site 88, O 178 (In4)", "r²SCAN": 0.15, "LAK": 0.16, "HSE06": 0.16}, {"member": "cell 4, site 131, O 150 (In4)", "note": "Its form leaves a lasting rearrangement of the film.", "r²SCAN": -0.21, "LAK": -0.2, "HSE06": -0.21}, {"member": "cell 4, site 163, O 122 (In4)", "r²SCAN": 0.06, "LAK": 0.08, "HSE06": 0.07}, {"member": "cell 4, site 91, O 128 (In2Ga2)", "r²SCAN": -0.13, "LAK": -0.11, "HSE06": -0.13}, {"member": "cell 5, site 122, O 84 (Ga3)", "note": "Its form relaxes to another structure in HSE06.", "r²SCAN": 1.3, "LAK": 1.34, "HSE06": 1.35}, {"member": "cell 5, site 125, O 153 (In2Ga)", "r²SCAN": 0.13, "LAK": 0.13, "HSE06": 0.15}, {"member": "cell 5, site 135, O 160 (In3Ga)", "note": "Its form leaves a lasting rearrangement of the film.", "r²SCAN": 0.41, "LAK": 0.43, "HSE06": 0.42}, {"member": "cell 6, site 109, O 83 (Ga3)", "note": "Its form lies over another that a wider search found at its site.", "r²SCAN": -0.56, "LAK": -0.62, "HSE06": -0.59}, {"member": "cell 6, site 76, O 96 (In2Ga2)", "r²SCAN": 0.71, "LAK": 0.69, "HSE06": 0.74}, {"member": "cell 6, site 79, O 117 (In2Ga)", "r²SCAN": 0.27, "LAK": 0.27, "HSE06": 0.29}, {"member": "cell 7, site 116, O 151 (Ga3)", "r²SCAN": 1.04, "LAK": 1.06, "HSE06": 1.06}, {"member": "cell 7, site 74, O 74 (In2Ga)", "r²SCAN": 0.4, "LAK": 0.38, "HSE06": 0.43}, {"member": "cell 7, site 87, O 98 (InGa2)", "note": "Its form leaves a lasting rearrangement of the film.", "r²SCAN": -0.15, "LAK": -0.16, "HSE06": -0.16}, {"member": "cell 8, site 135, O 167 (In2Ga2)", "r²SCAN": 0.4, "LAK": 0.41, "HSE06": 0.41}, {"member": "cell 8, site 169, O 111 (In3Ga)", "r²SCAN": 0.01, "LAK": 0.0, "HSE06": 0.02}, {"member": "cell 8, site 73, O 161 (In3Ga)", "r²SCAN": 0.9, "LAK": 0.91, "HSE06": 0.94}], "agreement": {"margin": 0.05, "all methods": {"on_each_member's_sign": {"agree": 20, "disagree": 0, "too_close_to_tell": 4}, "on_each_pair's_order": {"agree": 258, "disagree": 0, "too_close_to_tell": 18}}, "LAK against r²SCAN": {"on_each_member's_sign": {"agree": 21, "disagree": 0, "too_close_to_tell": 3}, "on_each_pair's_order": {"agree": 259, "disagree": 0, "too_close_to_tell": 17}, "mean_difference": 0.005, "mean_absolute_difference_as_percent_of_the_mean_size": 4.6, "mean_absolute_difference_in_changes_between_members_as_percent_of_their_mean_size": 4.4}, "HSE06 against r²SCAN": {"on_each_member's_sign": {"agree": 20, "disagree": 0, "too_close_to_tell": 4}, "on_each_pair's_order": {"agree": 260, "disagree": 0, "too_close_to_tell": 16}, "mean_difference": 0.0108, "mean_absolute_difference_as_percent_of_the_mean_size": 4.4, "mean_absolute_difference_in_changes_between_members_as_percent_of_their_mean_size": 3.7}}}, {"quantity": "the In 3d shift of the nearest metal to an H on metal at charge +1, with the hole, in eV", "methods_and_checks": ["Plane-wave PAW DFT in VASP 6.6.1, with the potentials In_d, Ga_d_GW, Zn, O and H, at 450 eV, in a periodic amorphous cell of about 72 metal atoms, made self-consistent at the one k-point (¼, ¼, ¼). Each run begins with a rough one in PBEsol, which in a charged cell gives a BRMIX warning, as it starts from neutral atoms. Every run is a single point at a structure that r²SCAN relaxed in our DFT code, in a cell that a learned potential had quenched. A defect's structure is a minimum from a search about one site. It needn't be the lowest there, nor its charge the stable one. The cell has one defect for about 100 O, and a uniform background cancels any charge. Its O are matched to the perfect film's by the least movement, which also names any vacant site, and a distance from the defect is from the nearest of that site and its H. r²SCAN and LAK are meta-GGAs, and HSE06 is a screened hybrid. A shift is a core electron's binding energy, as XPS sees it, less its element's mean in the perfect cell. An initial-state shift has no hole, and is that of the depth of r²SCAN's 1s level, for the metals too. A shift with the hole comes from the cost in total energy of taking an electron from one atom's O 1s, In 3d, Ga 2p or Zn 2p shell and out of the cell, while the valence electrons relax, without spin, and the atoms and the other core electrons are held. That cost less the 1s level's depth is set against its mean over eight O, or two atoms of that metal, drawn at random from the perfect cell, and the difference is added to the initial-state shift. A defect's cell is aligned with the perfect one on the levels of the half of the atoms that lie furthest from the defect. The atoms described are any hydroxyl's O, the nearest metal to any H on metal and, where electrons are trapped, the nearby metal or pair of metals whose spheres gain most s electrons in r²SCAN. Beside an H, those must also match the metals that hold the electrons in our DFT code. If that leaves no O or no metal, the most changed one is added, which is that within 4 Å whose 1s level the defect moves most, up or down. In, Ga and Zn count as bonded to O within 2.65, 2.35 and 2.5 Å, and to H within 2.45, 2.2 and 2.25, and H to O within 1.3. An initial-state shift can have the wrong sign beside a defect: in our first 450 or so defects, r²SCAN's hole added 0.4 to 1.0 eV at a hydroxyl, and took 0.3 to 1.0 eV from a metal with trapped electrons, 0.2 ± 0.1 from a hydride's metal and 0.1 ± 0.2 from an O beside a vacancy. Beside a charged defect that was alone, with no free carriers, the shifts would be roughly 0.2 eV higher for each positive charge and lower for each negative one, which can be 100% of them, and that isn't added. The few drawn atoms leave the zero of the shifts with a hole unsure by about 0.04 eV, or 8% of a shift of 0.5 eV. In five defects' cells, a cutoff of 600 eV or four k-points moved r²SCAN's shifts by at most 0.01 eV, or 2% of their mean size. Between gases, such shifts were within about 5% of those of PySCF with all electrons, though each metal had only two or three gases. No larger cell was tried, and no second code has repeated a film. Against hydroxyls' measured O 1s shifts in eight crystalline hydroxides and oxyhydroxides, r²SCAN's were 14% (0.16 eV) off on average, mostly too small, which passes our bar of 25%. LAK's and HSE06's were 12% off. In amorphous InGaZnO₄, ZnGa₂O₄ and ZnAl₂O₄, seven separations of O 1s from a metal's line, less the same in that metal's own oxide, were 92% (0.23 eV) off in r²SCAN, which misses that bar, though the sources themselves scatter by 0.1 to 0.3 eV. The shifts of metal–metal bonds in GaSe and InSe had the right sign and were 33% too small, but are too few for a test. No shift at a vacancy or a hydride was checked."], "members": [{"member": "cell 1, site 78, In 0 (5 O and 1 H)", "r²SCAN": 0.31, "LAK": 0.33, "HSE06": 0.32}, {"member": "cell 3, site 88, In 2 (5 O and 1 H)", "r²SCAN": 0.06, "LAK": 0.07, "HSE06": 0.07}, {"member": "cell 4, site 131, In 7 (5 O and 1 H)", "note": "Its form leaves a lasting rearrangement of the film.", "r²SCAN": -0.15, "LAK": -0.15, "HSE06": -0.2}, {"member": "cell 4, site 163, In 4 (4 O and 1 H)", "r²SCAN": 0.14, "LAK": 0.12, "HSE06": 0.15}, {"member": "cell 5, site 122, In 32 (4 O and 1 H)", "note": "Its form relaxes to another structure in HSE06.", "r²SCAN": 0.52, "LAK": 0.54, "HSE06": 0.56}, {"member": "cell 5, site 135, In 24 (3 O and 1 H)", "note": "Its form leaves a lasting rearrangement of the film.", "r²SCAN": 0.36, "LAK": 0.34, "HSE06": 0.4}, {"member": "cell 6, site 79, In 15 (4 O and 1 H)", "r²SCAN": 0.3, "LAK": 0.3, "HSE06": 0.31}], "agreement": {"margin": 0.05, "all methods": {"on_each_member's_sign": {"agree": 7, "disagree": 0}, "on_each_pair's_order": {"agree": 17, "disagree": 0, "too_close_to_tell": 4}}, "LAK against r²SCAN": {"on_each_member's_sign": {"agree": 7, "disagree": 0}, "on_each_pair's_order": {"agree": 17, "disagree": 0, "too_close_to_tell": 4}, "mean_difference": 0.00143, "mean_absolute_difference_as_percent_of_the_mean_size": 4.9, "mean_absolute_difference_in_changes_between_members_as_percent_of_their_mean_size": 7.6}, "HSE06 against r²SCAN": {"on_each_member's_sign": {"agree": 7, "disagree": 0}, "on_each_pair's_order": {"agree": 19, "disagree": 0, "too_close_to_tell": 2}, "mean_difference": 0.01, "mean_absolute_difference_as_percent_of_the_mean_size": 9.2, "mean_absolute_difference_in_changes_between_members_as_percent_of_their_mean_size": 11.9}}}, {"quantity": "the In 3d shift of the nearest metal to an H on metal at charge −1 (with two electrons trapped on metals), with the hole, in eV", "methods_and_checks": ["Plane-wave PAW DFT in VASP 6.6.1, with the potentials In_d, Ga_d_GW, Zn, O and H, at 450 eV, in a periodic amorphous cell of about 72 metal atoms, made self-consistent at the one k-point (¼, ¼, ¼). Each run begins with a rough one in PBEsol, which in a charged cell gives a BRMIX warning, as it starts from neutral atoms. Every run is a single point at a structure that r²SCAN relaxed in our DFT code, in a cell that a learned potential had quenched. A defect's structure is a minimum from a search about one site. It needn't be the lowest there, nor its charge the stable one. The cell has one defect for about 100 O, and a uniform background cancels any charge. Its O are matched to the perfect film's by the least movement, which also names any vacant site, and a distance from the defect is from the nearest of that site and its H. r²SCAN and LAK are meta-GGAs, and HSE06 is a screened hybrid. A shift is a core electron's binding energy, as XPS sees it, less its element's mean in the perfect cell. An initial-state shift has no hole, and is that of the depth of r²SCAN's 1s level, for the metals too. A shift with the hole comes from the cost in total energy of taking an electron from one atom's O 1s, In 3d, Ga 2p or Zn 2p shell and out of the cell, while the valence electrons relax, without spin, and the atoms and the other core electrons are held. That cost less the 1s level's depth is set against its mean over eight O, or two atoms of that metal, drawn at random from the perfect cell, and the difference is added to the initial-state shift. A defect's cell is aligned with the perfect one on the levels of the half of the atoms that lie furthest from the defect. The atoms described are any hydroxyl's O, the nearest metal to any H on metal and, where electrons are trapped, the nearby metal or pair of metals whose spheres gain most s electrons in r²SCAN. Beside an H, those must also match the metals that hold the electrons in our DFT code. If that leaves no O or no metal, the most changed one is added, which is that within 4 Å whose 1s level the defect moves most, up or down. In, Ga and Zn count as bonded to O within 2.65, 2.35 and 2.5 Å, and to H within 2.45, 2.2 and 2.25, and H to O within 1.3. An initial-state shift can have the wrong sign beside a defect: in our first 450 or so defects, r²SCAN's hole added 0.4 to 1.0 eV at a hydroxyl, and took 0.3 to 1.0 eV from a metal with trapped electrons, 0.2 ± 0.1 from a hydride's metal and 0.1 ± 0.2 from an O beside a vacancy. Beside a charged defect that was alone, with no free carriers, the shifts would be roughly 0.2 eV higher for each positive charge and lower for each negative one, which can be 100% of them, and that isn't added. The few drawn atoms leave the zero of the shifts with a hole unsure by about 0.04 eV, or 8% of a shift of 0.5 eV. In five defects' cells, a cutoff of 600 eV or four k-points moved r²SCAN's shifts by at most 0.01 eV, or 2% of their mean size. Between gases, such shifts were within about 5% of those of PySCF with all electrons, though each metal had only two or three gases. No larger cell was tried, and no second code has repeated a film. Against hydroxyls' measured O 1s shifts in eight crystalline hydroxides and oxyhydroxides, r²SCAN's were 14% (0.16 eV) off on average, mostly too small, which passes our bar of 25%. LAK's and HSE06's were 12% off. In amorphous InGaZnO₄, ZnGa₂O₄ and ZnAl₂O₄, seven separations of O 1s from a metal's line, less the same in that metal's own oxide, were 92% (0.23 eV) off in r²SCAN, which misses that bar, though the sources themselves scatter by 0.1 to 0.3 eV. The shifts of metal–metal bonds in GaSe and InSe had the right sign and were 33% too small, but are too few for a test. No shift at a vacancy or a hydride was checked."], "members": [{"member": "cell 1, site 78, In 32 (4 O and 1 H)", "note": "Its form is of a sort that in HSE06 is almost never as stable as charge +1, except in Ga-rich films with no In.", "r²SCAN": -0.74, "LAK": -0.75, "HSE06": -0.8}, {"member": "cell 2, site 102, from a later search, In 22 (4 O and 1 H)", "note": "Its form is shallow in r²SCAN, and may ionise in a larger cell. Its form lies over another that a wider search found at its site. Its form is of a sort that in HSE06 is almost never as stable as charge +1, except in Ga-rich films with no In. Its form relaxes to another structure in HSE06.", "r²SCAN": -0.13, "LAK": -0.14, "HSE06": -0.15}, {"member": "cell 2, site 170, from a later search, In 30 (5 O and 1 H)", "note": "Its form is shallow in r²SCAN, and may ionise in a larger cell. Its form lies over another that a wider search found at its site. Its form is of a sort that in HSE06 is almost never as stable as charge +1, except in Ga-rich films with no In.", "r²SCAN": -0.62, "LAK": -0.62, "HSE06": -0.67}, {"member": "cell 3, site 111, from a later search, In 13 (5 O and 1 H)", "note": "Its form is of a sort that in HSE06 is almost never as stable as charge +1, except in Ga-rich films with no In.", "r²SCAN": -0.27, "LAK": -0.29, "HSE06": -0.28}, {"member": "cell 3, site 88, In 2 (4 O and 1 H)", "note": "Its form is shallow in r²SCAN, and may ionise in a larger cell. Its form lies over another that a wider search found at its site. Its form is of a sort that in HSE06 is almost never as stable as charge +1, except in Ga-rich films with no In.", "r²SCAN": -0.05, "LAK": -0.05, "HSE06": -0.07}, {"member": "cell 3, site 88, from a later search, In 30 (4 O and 1 H)", "note": "Its form is shallow in r²SCAN, and may ionise in a larger cell. Its form is of a sort that in HSE06 is almost never as stable as charge +1, except in Ga-rich films with no In.", "r²SCAN": -0.06, "LAK": -0.08, "HSE06": -0.07}, {"member": "cell 4, site 163, In 4 (4 O and 1 H)", "note": "Its form is shallow in r²SCAN, and may ionise in a larger cell. Its form lies over another that a wider search found at its site. Its form is of a sort that in HSE06 is almost never as stable as charge +1, except in Ga-rich films with no In.", "r²SCAN": 0.02, "LAK": -0.01, "HSE06": 0.0}, {"member": "cell 4, site 163, from a later search, In 3 (4 O and 1 H)", "note": "Its form is of a sort that in HSE06 is almost never as stable as charge +1, except in Ga-rich films with no In.", "r²SCAN": -0.29, "LAK": -0.31, "HSE06": -0.33}, {"member": "cell 5, site 122, In 32 (4 O and 1 H)", "note": "Its form is shallow in r²SCAN, and may ionise in a larger cell. Its form is of a sort that in HSE06 is almost never as stable as charge +1, except in Ga-rich films with no In.", "r²SCAN": -0.09, "LAK": -0.09, "HSE06": -0.11}, {"member": "cell 6, site 79, In 29 (4 O and 1 H)", "note": "Its form is of a sort that in HSE06 is almost never as stable as charge +1, except in Ga-rich films with no In.", "r²SCAN": -0.24, "LAK": -0.27, "HSE06": -0.25}, {"member": "cell 7, site 74, from a later search, In 25 (5 O and 1 H)", "note": "Its form lies over another that a wider search found at its site. Its form is of a sort that in HSE06 is almost never as stable as charge +1, except in Ga-rich films with no In.", "r²SCAN": -0.01, "LAK": 0.0, "HSE06": -0.03}, {"member": "cell 8, site 73, from a later search, In 16 (4 O and 1 H)", "note": "Its form is shallow in r²SCAN, and may ionise in a larger cell. Its form is of a sort that in HSE06 is almost never as stable as charge +1, except in Ga-rich films with no In.", "r²SCAN": -0.11, "LAK": -0.16, "HSE06": -0.14}], "agreement": {"margin": 0.05, "all methods": {"on_each_member's_sign": {"agree": 9, "disagree": 0, "too_close_to_tell": 3}, "on_each_pair's_order": {"agree": 52, "disagree": 0, "too_close_to_tell": 14}}, "LAK against r²SCAN": {"on_each_member's_sign": {"agree": 9, "disagree": 0, "too_close_to_tell": 3}, "on_each_pair's_order": {"agree": 52, "disagree": 0, "too_close_to_tell": 14}, "mean_difference": -0.015, "mean_absolute_difference_as_percent_of_the_mean_size": 7.6, "mean_absolute_difference_in_changes_between_members_as_percent_of_their_mean_size": 7.5}, "HSE06 against r²SCAN": {"on_each_member's_sign": {"agree": 9, "disagree": 0, "too_close_to_tell": 3}, "on_each_pair's_order": {"agree": 53, "disagree": 0, "too_close_to_tell": 13}, "mean_difference": -0.0258, "mean_absolute_difference_as_percent_of_the_mean_size": 11.8, "mean_absolute_difference_in_changes_between_members_as_percent_of_their_mean_size": 6.9}}}]}